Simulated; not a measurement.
{"material": "Cr in Ag at 500 K", "family": "solutes at the grain boundaries of a chip's metals", "design": {"metal": "Ag", "solute": "Cr", "kelvin": 500}, "subject": "A solute's segregation to high-angle grain boundaries of a metal", "method": "The DFT code: r²SCAN with PAW at 420 eV and Gaussian smearing of 0.2 eV, extrapolated to none, with spin where the host is Ni, and a starting spin on solutes that may keep one. One solute lies in a cube of 108 atoms, or at one of three high-angle boundaries in a periodic bicrystal of 88 to 100. The learned potential PET-OMat (or PET-MAD, for O and F in Ni) picks up to four sites at each, and DFT relaxes them. The boundaries' widths, the harmonic vibrations and the thermal expansion come from such a potential. White and Coghlan's isotherm combines the sites. Each energy is corrected, from DFT's stress, for the strain that the cell would release if the grain could swell or the boundary widen. The boundary's stiffness is the potential's.", "check_against_measurements": {"summary": "Fourteen pairs, eleven in Cu or Ni and one each in Al, Pt and Nb, were compared with tracer diffusion, Auger spectra, microanalysis and boundary energies (among them Divinski and co-workers' on Ag, Bi, Ge and Ni in Cu), whose methods can differ by 0.3 eV, and by 0.9 for Fe in Cu. The change between two solutes, which was tested only in Cu and Ni, was 0.28 eV off, against 0.46 for predicting no change (in Cu alone, 0.27 against 0.34), with 17 of 18 large changes in the right direction, and our values were on average 0.2 eV too strong, and up to 0.5, or 0.7 for Co in Nb, a metal that isn't offered because one of our boundaries in it is unsound. The measured values were about 0.6 of ours, so the error grows with the strength, and none stronger than −1.1 eV was checked outside Fe. In Fe, which isn't offered, ten pairs did worse than predicting no change (0.55 against 0.35). Six more pairs, whose measurements are probably only bounds, came out 0.2 to 0.7 eV stronger than those, and nothing checks a solute in Ag, the deepest site or the added volume. The clean boundaries' energies, which the reports print, failed a check against hot metals (0.92 J/m² in Cu, against 0.63).", "properties": {"free energy of segregation to the boundaries": {"bar": "missed, with an error in a change of 0.28 eV on the fourteen pairs that we picked after seeing the measurements and before calculating, which is just at the bar and beats the 0.46 of predicting no change, and of 0.47 eV, with 12 of 18 large changes in the right direction, under the rules as first written, where predicting no change gives 0.39", "least_change_taken_as_resolved": "0.55 eV"}}, "failed": {"a clean boundary's energy": "an error in a change of 0.60 in the logarithm, against a bar of 0.30 and 0.50 for predicting no change"}}, "limits": "Three ordered boundaries stand for a polycrystal's. The sites fill independently, so solutes neither attract nor repel one another, beyond their own images 7 to 10 Å away. Whether the solute would dissolve or precipitate isn't tested. A site is set aside if the boundary rebuilds around it and stays so without the solute. In the small cell one grain can slide about 1 Å towards a solute. Such sites are kept, and their number is rough. A solute with no preference comes out near −0.05 eV, since the sites that are counted can make several monolayers. A solute with spin starts from one state in each cell, and no lower one is sought. In test cells of non-magnetic metals, of which only Cu's had a grain boundary, other starts lowered none by more than 0.13 eV, except Co in Au (0.7 eV).", "values": [{"property": "volume that one dissolved atom adds", "value": -0.605, "unit": "Å³"}, {"property": "free energy of segregation to the boundaries", "value": -0.019, "unit": "eV"}, {"property": "segregation energy at the deepest site that was calculated", "value": -0.01, "unit": "eV"}], "free_energy_of_segregation_eV_by_kelvin": {"400": -0.012, "500": -0.019, "600": -0.026, "700": -0.033, "800": -0.042, "900": -0.051}, "report": "Ag is fcc here, with a = 4.105 Å and a bulk modulus of 102 GPa.\nIn the grain, Cr (in place of one Ag, 12 neighbours at 2.89 Å and the next at 4.10, +4.0 µB) changes the volume by -0.60 Å³, or -3% of one Ag atom's. The learned potential PET-OMat relaxed that cell, and r²SCAN's forces on it were too small to ask for a further step.\nThe energy to move one Cr from the grain to each site, without vibrations, so that a negative one attracts it. The learned potential PET-OMat picked and first relaxed these sites, and r²SCAN in the DFT code relaxed them further wherever its forces asked for that. A site's number names a place in that clean boundary, and is the same for every solute in this metal. Its count can take in other sites that are nearly alike.\n  Σ5(210) tilt, clean 0.58 J/m² at 0 K:\n    -0.00 eV, counted as 10.6 sites/nm² (in place of one Ag, 0.0 Å from site 6, 12 neighbours at 2.76–3.00 Å and the next at 4.05, +3.9 µB)\n    +0.01 eV, counted as 10.6 sites/nm² (in place of one Ag, 0.0 Å from site 4, 12 neighbours at 2.79–3.03 Å and the next at 3.95, +3.9 µB)\n    +0.01 eV, counted as 10.6 sites/nm² (in place of one Ag, 0.0 Å from site 2, 11 neighbours at 2.81–3.01 Å and the next at 3.80, +4.0 µB)\n    +0.30 eV, counted as 5.3 sites/nm² (interstitial, 11 neighbours at 2.60–3.32 Å and the next at 4.08, +3.8 µB)\n  Σ9(221) tilt, clean 0.45 J/m² at 0 K:\n    -0.01 eV, counted as 15.8 sites/nm² (in place of one Ag, 0.0 Å from site 10, with like sites only 2.90 Å apart, 12 neighbours at 2.84–2.94 Å and the next at 4.06, +4.0 µB)\n    +0.04 eV, counted as 7.9 sites/nm² (in place of one Ag, 0.0 Å from site 4, with like sites only 2.90 Å apart, 11 neighbours at 2.85–2.95 Å and the next at 3.57, +4.0 µB)\n    +0.05 eV, counted as 7.9 sites/nm² (in place of one Ag, 0.0 Å from site 7, with like sites only 2.90 Å apart, 11 neighbours at 2.84–2.94 Å and the next at 4.04, +4.0 µB)\n  Σ5(100) twist, clean 0.47 J/m² at 0 K:\n    +0.01 eV, counted as 23.7 sites/nm² (in place of one Ag, 0.0 Å from site 4, 12 neighbours at 2.86–2.93 Å and the next at 4.06, +4.0 µB)\n    +0.03 eV, counted as 4.7 sites/nm² (in place of one Ag, 0.0 Å from site 2, 12 neighbours at 2.98–3.01 Å and the next at 4.04, +4.1 µB)\n    +0.07 eV, counted as 19.0 sites/nm² (in place of one Ag, 0.0 Å from site 1, with like sites only 2.71 Å apart, 10 neighbours at 2.69–2.99 Å and the next at 3.62, +3.9 µB)\n    +0.63 eV, counted as 4.7 sites/nm² (interstitial, with the grains slid, 11 neighbours at 2.61–3.29 Å and the next at 3.98, +3.8 µB)\nTo the three boundaries together, at 500 K and a quarter of a monolayer, the free energy of segregation is -0.02 eV. It would be -0.03 without the vibrations and thermal expansion, which are the learned potential's, on the structures that it relaxed.", "cells": [{"cell": "clean grain", "dft_version": "0.2.0", "k_mesh": [6, 6, 6], "energy_eV": -821225.5032094361, "stress_GPa": [[0.0319, -0.0, 0.0], [-0.0, 0.0319, -0.0], [0.0, -0.0, 0.0319]], "total_site_moment_bohr_magnetons": 0.0, "start_made_by": "the ideal lattice", "start_angstrom": {"symbols": ["Ag", "Ag", "Ag", "Ag", "Ag", "Ag", "Ag", "Ag", "Ag", "Ag", "Ag", "Ag", "Ag", "Ag", "Ag", "Ag", "Ag", "Ag", "Ag", "Ag", "Ag", "Ag", "Ag", "Ag", "Ag", "Ag", "Ag", "Ag", "Ag", "Ag", "Ag", "Ag", "Ag", "Ag", "Ag", "Ag", "Ag", "Ag", "Ag", "Ag", "Ag", "Ag", "Ag", "Ag", "Ag", "Ag", "Ag", "Ag", "Ag", "Ag", "Ag", "Ag", "Ag", "Ag", "Ag", "Ag", "Ag", "Ag", "Ag", "Ag", "Ag", "Ag", "Ag", "Ag", "Ag", "Ag", "Ag", "Ag", "Ag", "Ag", "Ag", "Ag", "Ag", "Ag", "Ag", "Ag", "Ag", "Ag", "Ag", "Ag", "Ag", "Ag", "Ag", "Ag", "Ag", "Ag", "Ag", "Ag", "Ag", "Ag", "Ag", "Ag", "Ag", "Ag", "Ag", "Ag", "Ag", "Ag", "Ag", "Ag", "Ag", "Ag", "Ag", "Ag", "Ag", "Ag", "Ag", "Ag"], "cell": [[12.3144, 0.0, 0.0], [0.0, 12.3144, 0.0], [0.0, 0.0, 12.3144]], "positions": [[0.0, 0.0, 0.0], [0.0, 2.0524, 2.0524], [2.0524, 0.0, 2.0524], [2.0524, 2.0524, 0.0], [0.0, 0.0, 4.1048], [0.0, 2.0524, 6.1572], [2.0524, 0.0, 6.1572], [2.0524, 2.0524, 4.1048], [0.0, 0.0, 8.2096], [0.0, 2.0524, 10.262], [2.0524, 0.0, 10.262], [2.0524, 2.0524, 8.2096], [0.0, 4.1048, 0.0], [0.0, 6.1572, 2.0524], [2.0524, 4.1048, 2.0524], [2.0524, 6.1572, 0.0], [0.0, 4.1048, 4.1048], [0.0, 6.1572, 6.1572], [2.0524, 4.1048, 6.1572], [2.0524, 6.1572, 4.1048], [0.0, 4.1048, 8.2096], [0.0, 6.1572, 10.262], [2.0524, 4.1048, 10.262], [2.0524, 6.1572, 8.2096], [0.0, 8.2096, 0.0], [0.0, 10.262, 2.0524], [2.0524, 8.2096, 2.0524], [2.0524, 10.262, 0.0], [0.0, 8.2096, 4.1048], [0.0, 10.262, 6.1572], [2.0524, 8.2096, 6.1572], [2.0524, 10.262, 4.1048], [0.0, 8.2096, 8.2096], [0.0, 10.262, 10.262], [2.0524, 8.2096, 10.262], [2.0524, 10.262, 8.2096], [4.1048, 0.0, 0.0], [4.1048, 2.0524, 2.0524], [6.1572, 0.0, 2.0524], [6.1572, 2.0524, 0.0], [4.1048, 0.0, 4.1048], [4.1048, 2.0524, 6.1572], [6.1572, 0.0, 6.1572], [6.1572, 2.0524, 4.1048], [4.1048, 0.0, 8.2096], [4.1048, 2.0524, 10.262], [6.1572, 0.0, 10.262], [6.1572, 2.0524, 8.2096], [4.1048, 4.1048, 0.0], [4.1048, 6.1572, 2.0524], [6.1572, 4.1048, 2.0524], [6.1572, 6.1572, 0.0], [4.1048, 4.1048, 4.1048], [4.1048, 6.1572, 6.1572], [6.1572, 4.1048, 6.1572], [6.1572, 6.1572, 4.1048], [4.1048, 4.1048, 8.2096], [4.1048, 6.1572, 10.262], [6.1572, 4.1048, 10.262], [6.1572, 6.1572, 8.2096], [4.1048, 8.2096, 0.0], [4.1048, 10.262, 2.0524], [6.1572, 8.2096, 2.0524], [6.1572, 10.262, 0.0], [4.1048, 8.2096, 4.1048], [4.1048, 10.262, 6.1572], [6.1572, 8.2096, 6.1572], [6.1572, 10.262, 4.1048], [4.1048, 8.2096, 8.2096], [4.1048, 10.262, 10.262], [6.1572, 8.2096, 10.262], [6.1572, 10.262, 8.2096], [8.2096, 0.0, 0.0], [8.2096, 2.0524, 2.0524], [10.262, 0.0, 2.0524], [10.262, 2.0524, 0.0], [8.2096, 0.0, 4.1048], [8.2096, 2.0524, 6.1572], [10.262, 0.0, 6.1572], [10.262, 2.0524, 4.1048], [8.2096, 0.0, 8.2096], [8.2096, 2.0524, 10.262], [10.262, 0.0, 10.262], [10.262, 2.0524, 8.2096], [8.2096, 4.1048, 0.0], [8.2096, 6.1572, 2.0524], [10.262, 4.1048, 2.0524], [10.262, 6.1572, 0.0], [8.2096, 4.1048, 4.1048], [8.2096, 6.1572, 6.1572], [10.262, 4.1048, 6.1572], [10.262, 6.1572, 4.1048], [8.2096, 4.1048, 8.2096], [8.2096, 6.1572, 10.262], [10.262, 4.1048, 10.262], [10.262, 6.1572, 8.2096], [8.2096, 8.2096, 0.0], [8.2096, 10.262, 2.0524], [10.262, 8.2096, 2.0524], [10.262, 10.262, 0.0], [8.2096, 8.2096, 4.1048], [8.2096, 10.262, 6.1572], [10.262, 8.2096, 6.1572], [10.262, 10.262, 4.1048], [8.2096, 8.2096, 8.2096], [8.2096, 10.262, 10.262], [10.262, 8.2096, 10.262], [10.262, 10.262, 8.2096]]}, "relaxed_by_dft_angstrom": {"symbols": ["Ag", "Ag", "Ag", "Ag", "Ag", "Ag", "Ag", "Ag", "Ag", "Ag", "Ag", "Ag", "Ag", "Ag", "Ag", "Ag", "Ag", "Ag", "Ag", "Ag", "Ag", "Ag", "Ag", "Ag", "Ag", "Ag", "Ag", "Ag", "Ag", "Ag", "Ag", "Ag", "Ag", "Ag", "Ag", "Ag", "Ag", "Ag", "Ag", "Ag", "Ag", "Ag", "Ag", "Ag", "Ag", "Ag", "Ag", "Ag", "Ag", "Ag", "Ag", "Ag", "Ag", "Ag", "Ag", "Ag", "Ag", "Ag", "Ag", "Ag", "Ag", "Ag", "Ag", "Ag", "Ag", "Ag", "Ag", "Ag", "Ag", "Ag", "Ag", "Ag", "Ag", "Ag", "Ag", "Ag", "Ag", "Ag", "Ag", "Ag", "Ag", "Ag", "Ag", "Ag", "Ag", "Ag", "Ag", "Ag", "Ag", "Ag", "Ag", "Ag", "Ag", "Ag", "Ag", "Ag", "Ag", "Ag", "Ag", "Ag", "Ag", "Ag", "Ag", "Ag", "Ag", "Ag", "Ag", "Ag"], "cell": [[12.3144, 0.0, 0.0], [0.0, 12.3144, 0.0], [0.0, 0.0, 12.3144]], "positions": [[0.0, 0.0, 0.0], [0.0, 2.0524, 2.0524], [2.0524, 0.0, 2.0524], [2.0524, 2.0524, 0.0], [0.0, 0.0, 4.1048], [0.0, 2.0524, 6.1572], [2.0524, 0.0, 6.1572], [2.0524, 2.0524, 4.1048], [0.0, 0.0, 8.2096], [0.0, 2.0524, 10.262], [2.0524, 0.0, 10.262], [2.0524, 2.0524, 8.2096], [0.0, 4.1048, 0.0], [0.0, 6.1572, 2.0524], [2.0524, 4.1048, 2.0524], [2.0524, 6.1572, 0.0], [0.0, 4.1048, 4.1048], [0.0, 6.1572, 6.1572], [2.0524, 4.1048, 6.1572], [2.0524, 6.1572, 4.1048], [0.0, 4.1048, 8.2096], [0.0, 6.1572, 10.262], [2.0524, 4.1048, 10.262], [2.0524, 6.1572, 8.2096], [0.0, 8.2096, 0.0], [0.0, 10.262, 2.0524], [2.0524, 8.2096, 2.0524], [2.0524, 10.262, 0.0], [0.0, 8.2096, 4.1048], [0.0, 10.262, 6.1572], [2.0524, 8.2096, 6.1572], [2.0524, 10.262, 4.1048], [0.0, 8.2096, 8.2096], [0.0, 10.262, 10.262], [2.0524, 8.2096, 10.262], [2.0524, 10.262, 8.2096], [4.1048, 0.0, 0.0], [4.1048, 2.0524, 2.0524], [6.1572, 0.0, 2.0524], [6.1572, 2.0524, 0.0], [4.1048, 0.0, 4.1048], [4.1048, 2.0524, 6.1572], [6.1572, 0.0, 6.1572], [6.1572, 2.0524, 4.1048], [4.1048, 0.0, 8.2096], [4.1048, 2.0524, 10.262], [6.1572, 0.0, 10.262], [6.1572, 2.0524, 8.2096], [4.1048, 4.1048, 0.0], [4.1048, 6.1572, 2.0524], [6.1572, 4.1048, 2.0524], [6.1572, 6.1572, 0.0], [4.1048, 4.1048, 4.1048], [4.1048, 6.1572, 6.1572], [6.1572, 4.1048, 6.1572], [6.1572, 6.1572, 4.1048], [4.1048, 4.1048, 8.2096], [4.1048, 6.1572, 10.262], [6.1572, 4.1048, 10.262], [6.1572, 6.1572, 8.2096], [4.1048, 8.2096, 0.0], [4.1048, 10.262, 2.0524], [6.1572, 8.2096, 2.0524], [6.1572, 10.262, 0.0], [4.1048, 8.2096, 4.1048], [4.1048, 10.262, 6.1572], [6.1572, 8.2096, 6.1572], [6.1572, 10.262, 4.1048], [4.1048, 8.2096, 8.2096], [4.1048, 10.262, 10.262], [6.1572, 8.2096, 10.262], [6.1572, 10.262, 8.2096], [8.2096, 0.0, 0.0], [8.2096, 2.0524, 2.0524], [10.262, 0.0, 2.0524], [10.262, 2.0524, 0.0], [8.2096, 0.0, 4.1048], [8.2096, 2.0524, 6.1572], [10.262, 0.0, 6.1572], [10.262, 2.0524, 4.1048], [8.2096, 0.0, 8.2096], [8.2096, 2.0524, 10.262], [10.262, 0.0, 10.262], [10.262, 2.0524, 8.2096], [8.2096, 4.1048, 0.0], [8.2096, 6.1572, 2.0524], [10.262, 4.1048, 2.0524], [10.262, 6.1572, 0.0], [8.2096, 4.1048, 4.1048], [8.2096, 6.1572, 6.1572], [10.262, 4.1048, 6.1572], [10.262, 6.1572, 4.1048], [8.2096, 4.1048, 8.2096], [8.2096, 6.1572, 10.262], [10.262, 4.1048, 10.262], [10.262, 6.1572, 8.2096], [8.2096, 8.2096, 0.0], [8.2096, 10.262, 2.0524], [10.262, 8.2096, 2.0524], [10.262, 10.262, 0.0], [8.2096, 8.2096, 4.1048], [8.2096, 10.262, 6.1572], [10.262, 8.2096, 6.1572], [10.262, 10.262, 4.1048], [8.2096, 8.2096, 8.2096], [8.2096, 10.262, 10.262], [10.262, 8.2096, 10.262], [10.262, 10.262, 8.2096]]}}, {"cell": "grain with one Cr", "site": "in place of one Ag, 12 neighbours at 2.89 Å and the next at 4.10, +4.0 µB", "energy_from_the_grain_eV": 0.0, "dft_version": "0.2.0", "k_mesh": [6, 6, 6], "energy_eV": -817003.5801576469, "stress_GPa": [[0.065, -0.0, -0.0], [-0.0, 0.065, -0.0], [-0.0, -0.0, 0.065]], "total_site_moment_bohr_magnetons": 4.08, "start_made_by": "relaxation in the learned potential PET-OMat", "start_angstrom": {"symbols": ["Cr", "Ag", "Ag", "Ag", "Ag", "Ag", "Ag", "Ag", "Ag", "Ag", "Ag", "Ag", "Ag", "Ag", "Ag", "Ag", "Ag", "Ag", "Ag", "Ag", "Ag", "Ag", "Ag", "Ag", "Ag", "Ag", "Ag", "Ag", "Ag", "Ag", "Ag", "Ag", "Ag", "Ag", "Ag", "Ag", "Ag", "Ag", "Ag", "Ag", "Ag", "Ag", "Ag", "Ag", "Ag", "Ag", "Ag", "Ag", "Ag", "Ag", "Ag", "Ag", "Ag", "Ag", "Ag", "Ag", "Ag", "Ag", "Ag", "Ag", "Ag", "Ag", "Ag", "Ag", "Ag", "Ag", "Ag", "Ag", "Ag", "Ag", "Ag", "Ag", "Ag", "Ag", "Ag", "Ag", "Ag", "Ag", "Ag", "Ag", "Ag", "Ag", "Ag", "Ag", "Ag", "Ag", "Ag", "Ag", "Ag", "Ag", "Ag", "Ag", "Ag", "Ag", "Ag", "Ag", "Ag", "Ag", "Ag", "Ag", "Ag", "Ag", "Ag", "Ag", "Ag", "Ag", "Ag", "Ag"], "cell": [[12.3144, 0.0, 0.0], [0.0, 12.3144, 0.0], [0.0, 0.0, 12.3144]], "positions": [[0.001142, 0.002503, 0.005775], [0.001142, 2.045136, 2.048408], [2.043775, 0.002503, 2.048408], [2.043775, 2.045136, 0.005775], [0.001142, 0.002503, 4.10974], [0.001142, 2.053463, 6.162975], [2.052101, 0.002503, 6.162975], [2.052469, 2.05383, 4.109184], [0.001142, 0.002503, 8.216211], [0.001142, 2.045136, 10.277542], [2.043775, 0.002503, 10.277542], [2.052469, 2.05383, 8.216766], [0.001142, 4.106468, 0.005775], [0.001142, 6.159703, 2.056735], [2.052469, 4.105912, 2.057102], [2.052101, 6.159703, 0.005775], [0.001142, 4.105433, 4.108705], [0.001142, 6.159703, 6.162975], [2.052379, 4.106473, 6.162975], [2.052379, 6.159703, 4.109745], [0.001142, 4.105433, 8.217245], [0.001142, 6.159703, 10.269215], [2.052469, 4.105912, 10.268848], [2.052379, 6.159703, 8.216205], [0.001142, 8.212939, 0.005775], [0.001142, 10.27427, 2.048408], [2.052469, 8.213494, 2.057102], [2.043775, 10.27427, 0.005775], [0.001142, 8.213973, 4.108705], [0.001142, 10.265943, 6.162975], [2.052379, 8.212933, 6.162975], [2.052469, 10.265576, 4.109184], [0.001142, 8.213973, 8.217245], [0.001142, 10.27427, 10.277542], [2.052469, 8.213494, 10.268848], [2.052469, 10.265576, 8.216766], [4.105106, 0.002503, 0.005775], [4.104551, 2.05383, 2.057102], [6.158342, 0.002503, 2.056735], [6.158342, 2.053463, 0.005775], [4.104072, 0.002503, 4.108705], [4.105111, 2.053741, 6.162975], [6.158342, 0.002503, 6.162975], [6.158342, 2.053741, 4.109745], [4.104072, 0.002503, 8.217245], [4.104551, 2.05383, 10.268848], [6.158342, 0.002503, 10.269215], [6.158342, 2.053741, 8.216205], [4.104072, 4.105433, 0.005775], [4.105111, 6.159703, 2.057013], [6.158342, 4.106473, 2.057013], [6.158342, 6.159703, 0.005775], [4.104818, 4.10618, 4.109452], [4.104969, 6.159703, 6.162975], [6.158342, 4.10633, 6.162975], [6.158342, 6.159703, 4.109602], [4.104818, 4.10618, 8.216498], [4.105111, 6.159703, 10.268938], [6.158342, 4.106473, 10.268938], [6.158342, 6.159703, 8.216348], [4.104072, 8.213973, 0.005775], [4.104551, 10.265576, 2.057102], [6.158342, 8.212933, 2.057013], [6.158342, 10.265943, 0.005775], [4.104818, 8.213226, 4.109452], [4.105111, 10.265666, 6.162975], [6.158342, 8.213076, 6.162975], [6.158342, 10.265666, 4.109745], [4.104818, 8.213226, 8.216498], [4.104551, 10.265576, 10.268848], [6.158342, 8.212933, 10.268938], [6.158342, 10.265666, 8.216205], [8.211577, 0.002503, 0.005775], [8.212132, 2.05383, 2.057102], [10.272908, 0.002503, 2.048408], [10.272908, 2.045136, 0.005775], [8.212611, 0.002503, 4.108705], [8.211572, 2.053741, 6.162975], [10.264582, 0.002503, 6.162975], [10.264214, 2.05383, 4.109184], [8.212611, 0.002503, 8.217245], [8.212132, 2.05383, 10.268848], [10.272908, 0.002503, 10.277542], [10.264214, 2.05383, 8.216766], [8.212611, 4.105433, 0.005775], [8.211572, 6.159703, 2.057013], [10.264214, 4.105912, 2.057102], [10.264582, 6.159703, 0.005775], [8.211865, 4.10618, 4.109452], [8.211714, 6.159703, 6.162975], [10.264304, 4.106473, 6.162975], [10.264304, 6.159703, 4.109745], [8.211865, 4.10618, 8.216498], [8.211572, 6.159703, 10.268938], [10.264214, 4.105912, 10.268848], [10.264304, 6.159703, 8.216205], [8.212611, 8.213973, 0.005775], [8.212132, 10.265576, 2.057102], [10.264214, 8.213494, 2.057102], [10.272908, 10.27427, 0.005775], [8.211865, 8.213226, 4.109452], [8.211572, 10.265666, 6.162975], [10.264304, 8.212933, 6.162975], [10.264214, 10.265576, 4.109184], [8.211865, 8.213226, 8.216498], [8.212132, 10.265576, 10.268848], [10.264214, 8.213494, 10.268848], [10.264214, 10.265576, 8.216766]]}, "relaxed_by_dft_angstrom": {"symbols": ["Cr", "Ag", "Ag", "Ag", "Ag", "Ag", "Ag", "Ag", "Ag", "Ag", "Ag", "Ag", "Ag", "Ag", "Ag", "Ag", "Ag", "Ag", "Ag", "Ag", "Ag", "Ag", "Ag", "Ag", "Ag", "Ag", "Ag", "Ag", "Ag", "Ag", "Ag", "Ag", "Ag", "Ag", "Ag", "Ag", "Ag", "Ag", "Ag", "Ag", "Ag", "Ag", "Ag", "Ag", "Ag", "Ag", "Ag", "Ag", "Ag", "Ag", "Ag", "Ag", "Ag", "Ag", "Ag", "Ag", "Ag", "Ag", "Ag", "Ag", "Ag", "Ag", "Ag", "Ag", "Ag", "Ag", "Ag", "Ag", "Ag", "Ag", "Ag", "Ag", "Ag", "Ag", "Ag", "Ag", "Ag", "Ag", "Ag", "Ag", "Ag", "Ag", "Ag", "Ag", "Ag", "Ag", "Ag", "Ag", "Ag", "Ag", "Ag", "Ag", "Ag", "Ag", "Ag", "Ag", "Ag", "Ag", "Ag", "Ag", "Ag", "Ag", "Ag", "Ag", "Ag", "Ag", "Ag", "Ag"], "cell": [[12.3144, 0.0, 0.0], [0.0, 12.3144, 0.0], [0.0, 0.0, 12.3144]], "positions": [[0.001142, 0.002503, 0.005775], [0.001142, 2.045136, 2.048408], [2.043775, 0.002503, 2.048408], [2.043775, 2.045136, 0.005775], [0.001142, 0.002503, 4.10974], [0.001142, 2.053463, 6.162975], [2.052101, 0.002503, 6.162975], [2.052469, 2.05383, 4.109184], [0.001142, 0.002503, 8.216211], [0.001142, 2.045136, 10.277542], [2.043775, 0.002503, 10.277542], [2.052469, 2.05383, 8.216766], [0.001142, 4.106468, 0.005775], [0.001142, 6.159703, 2.056735], [2.052469, 4.105912, 2.057102], [2.052101, 6.159703, 0.005775], [0.001142, 4.105433, 4.108705], [0.001142, 6.159703, 6.162975], [2.052379, 4.106473, 6.162975], [2.052379, 6.159703, 4.109745], [0.001142, 4.105433, 8.217245], [0.001142, 6.159703, 10.269215], [2.052469, 4.105912, 10.268848], [2.052379, 6.159703, 8.216205], [0.001142, 8.212939, 0.005775], [0.001142, 10.27427, 2.048408], [2.052469, 8.213494, 2.057102], [2.043775, 10.27427, 0.005775], [0.001142, 8.213973, 4.108705], [0.001142, 10.265943, 6.162975], [2.052379, 8.212933, 6.162975], [2.052469, 10.265576, 4.109184], [0.001142, 8.213973, 8.217245], [0.001142, 10.27427, 10.277542], [2.052469, 8.213494, 10.268848], [2.052469, 10.265576, 8.216766], [4.105106, 0.002503, 0.005775], [4.104551, 2.05383, 2.057102], [6.158342, 0.002503, 2.056735], [6.158342, 2.053463, 0.005775], [4.104072, 0.002503, 4.108705], [4.105112, 2.053741, 6.162975], [6.158342, 0.002503, 6.162975], [6.158342, 2.053741, 4.109745], [4.104072, 0.002503, 8.217245], [4.104551, 2.05383, 10.268848], [6.158342, 0.002503, 10.269215], [6.158342, 2.053741, 8.216205], [4.104072, 4.105433, 0.005775], [4.105112, 6.159703, 2.057013], [6.158342, 4.106473, 2.057013], [6.158342, 6.159703, 0.005775], [4.104819, 4.10618, 4.109452], [4.104969, 6.159703, 6.162975], [6.158342, 4.10633, 6.162975], [6.158342, 6.159703, 4.109602], [4.104819, 4.10618, 8.216498], [4.105112, 6.159703, 10.268938], [6.158342, 4.106473, 10.268938], [6.158342, 6.159703, 8.216348], [4.104072, 8.213973, 0.005775], [4.104551, 10.265576, 2.057102], [6.158342, 8.212933, 2.057013], [6.158342, 10.265943, 0.005775], [4.104819, 8.213226, 4.109452], [4.105112, 10.265666, 6.162975], [6.158342, 8.213076, 6.162975], [6.158342, 10.265666, 4.109745], [4.104819, 8.213226, 8.216498], [4.104551, 10.265576, 10.268848], [6.158342, 8.212933, 10.268938], [6.158342, 10.265666, 8.216205], [8.211577, 0.002503, 0.005775], [8.212132, 2.05383, 2.057102], [10.272908, 0.002503, 2.048408], [10.272908, 2.045136, 0.005775], [8.212612, 0.002503, 4.108705], [8.211572, 2.053741, 6.162975], [10.264582, 0.002503, 6.162975], [10.264214, 2.05383, 4.109184], [8.212612, 0.002503, 8.217245], [8.212132, 2.05383, 10.268848], [10.272908, 0.002503, 10.277542], [10.264214, 2.05383, 8.216766], [8.212612, 4.105433, 0.005775], [8.211572, 6.159703, 2.057013], [10.264214, 4.105912, 2.057102], [10.264582, 6.159703, 0.005775], [8.211865, 4.10618, 4.109452], [8.211714, 6.159703, 6.162975], [10.264304, 4.106473, 6.162975], [10.264304, 6.159703, 4.109745], [8.211865, 4.10618, 8.216498], [8.211572, 6.159703, 10.268938], [10.264214, 4.105912, 10.268848], [10.264304, 6.159703, 8.216205], [8.212612, 8.213973, 0.005775], [8.212132, 10.265576, 2.057102], [10.264214, 8.213494, 2.057102], [10.272908, 10.27427, 0.005775], [8.211865, 8.213226, 4.109452], [8.211572, 10.265666, 6.162975], [10.264304, 8.212933, 6.162975], [10.264214, 10.265576, 4.109184], [8.211865, 8.213226, 8.216498], [8.212132, 10.265576, 10.268848], [10.264214, 8.213494, 10.268848], [10.264214, 10.265576, 8.216766]]}}, {"cell": "clean Σ5(210) tilt boundary", "dft_version": "0.2.0", "k_mesh": [4, 4, 2], "energy_eV": -669141.2362920506, "stress_GPa": [[1.3057, 0.0132, -0.051], [0.0132, 1.2014, -0.0034], [-0.051, -0.0034, -0.1308]], "total_site_moment_bohr_magnetons": 0.0, "start_made_by": "relaxation in the learned potential PET-OMat", "start_angstrom": {"symbols": ["Ag", "Ag", "Ag", "Ag", "Ag", "Ag", "Ag", "Ag", "Ag", "Ag", "Ag", "Ag", "Ag", "Ag", "Ag", "Ag", "Ag", "Ag", "Ag", "Ag", "Ag", "Ag", "Ag", "Ag", "Ag", "Ag", "Ag", "Ag", "Ag", "Ag", "Ag", "Ag", "Ag", "Ag", "Ag", "Ag", "Ag", "Ag", "Ag", "Ag", "Ag", "Ag", "Ag", "Ag", "Ag", "Ag", "Ag", "Ag", "Ag", "Ag", "Ag", "Ag", "Ag", "Ag", "Ag", "Ag", "Ag", "Ag", "Ag", "Ag", "Ag", "Ag", "Ag", "Ag", "Ag", "Ag", "Ag", "Ag", "Ag", "Ag", "Ag", "Ag", "Ag", "Ag", "Ag", "Ag", "Ag", "Ag", "Ag", "Ag", "Ag", "Ag", "Ag", "Ag", "Ag", "Ag", "Ag", "Ag"], "cell": [[8.2096, 0.0, 0.0], [0.0, 9.178612, 0.0], [-2.086607, -0.99435, 21.018016]], "positions": [[4.089024, 8.256293, 16.627989], [6.142003, 0.903099, 17.234686], [4.088238, 2.681106, 18.264628], [4.086568, -0.025591, 19.234458], [6.138613, 1.785437, 20.091038], [6.138216, -0.969937, 21.029287], [2.067226, 1.858345, 0.949521], [4.119271, 3.669373, 1.806101], [4.117601, 0.962676, 2.775931], [2.063837, 2.740683, 3.805873], [2.064415, -0.023205, 4.41257], [4.09485, 1.889257, 15.314004], [6.152598, 3.696164, 14.006377], [2.047159, 0.931087, 13.394127], [4.10083, 2.707846, 12.372194], [4.102263, 0.012988, 11.399989], [2.05052, 1.821891, 10.520279], [4.103576, 3.630794, 9.64057], [4.10501, 0.935936, 8.668365], [6.158681, 2.712695, 7.646432], [2.053241, -0.052382, 7.034182], [4.11099, 1.754525, 5.726555], [6.141424, 3.666987, 16.627989], [-0.015197, 5.492405, 17.234686], [6.140638, 7.270412, 18.264628], [6.138968, 4.563715, 19.234458], [-0.018587, 6.374743, 20.091038], [-0.018984, 3.619369, 21.029287], [4.119626, 6.447651, 0.949521], [6.171671, 8.258678, 1.806101], [6.170001, 5.551982, 2.775931], [4.116237, 7.329989, 3.805873], [4.116815, 4.566101, 4.41257], [6.14725, 6.478562, 15.314004], [-0.004602, 8.28547, 14.006377], [4.099559, 5.520393, 13.394127], [6.15323, 7.297152, 12.372194], [6.154663, 4.602294, 11.399989], [4.10292, 6.411197, 10.520279], [6.155976, 8.2201, 9.64057], [6.15741, 5.525242, 8.668365], [0.001481, 7.302001, 7.646432], [4.105641, 4.536924, 7.034182], [6.16339, 6.343831, 5.726555], [-0.015776, 8.256293, 16.627989], [2.037203, 0.903099, 17.234686], [-0.016562, 2.681106, 18.264628], [-0.018232, -0.025591, 19.234458], [2.033813, 1.785437, 20.091038], [2.033416, -0.969937, 21.029287], [6.172026, 1.858345, 0.949521], [0.014471, 3.669373, 1.806101], [0.012801, 0.962676, 2.775931], [6.168637, 2.740683, 3.805873], [6.169215, -0.023205, 4.41257], [-0.00995, 1.889257, 15.314004], [2.047798, 3.696164, 14.006377], [6.151959, 0.931087, 13.394127], [-0.00397, 2.707846, 12.372194], [-0.002537, 0.012988, 11.399989], [6.15532, 1.821891, 10.520279], [-0.001224, 3.630794, 9.64057], [0.00021, 0.935936, 8.668365], [2.053881, 2.712695, 7.646432], [6.158041, -0.052382, 7.034182], [0.00619, 1.754525, 5.726555], [2.036624, 3.666987, 16.627989], [4.089603, 5.492405, 17.234686], [2.035838, 7.270412, 18.264628], [2.034168, 4.563715, 19.234458], [4.086213, 6.374743, 20.091038], [4.085816, 3.619369, 21.029287], [0.014826, 6.447651, 0.949521], [2.066871, 8.258678, 1.806101], [2.065201, 5.551982, 2.775931], [0.011437, 7.329989, 3.805873], [0.012015, 4.566101, 4.41257], [2.04245, 6.478562, 15.314004], [4.100198, 8.28547, 14.006377], [-0.005241, 5.520393, 13.394127], [2.04843, 7.297152, 12.372194], [2.049863, 4.602294, 11.399989], [-0.00188, 6.411197, 10.520279], [2.051176, 8.2201, 9.64057], [2.05261, 5.525242, 8.668365], [4.106281, 7.302001, 7.646432], [0.000841, 4.536924, 7.034182], [2.05859, 6.343831, 5.726555]]}, "relaxed_by_dft_angstrom": {"symbols": ["Ag", "Ag", "Ag", "Ag", "Ag", "Ag", "Ag", "Ag", "Ag", "Ag", "Ag", "Ag", "Ag", "Ag", "Ag", "Ag", "Ag", "Ag", "Ag", "Ag", "Ag", "Ag", "Ag", "Ag", "Ag", "Ag", "Ag", "Ag", "Ag", "Ag", "Ag", "Ag", "Ag", "Ag", "Ag", "Ag", "Ag", "Ag", "Ag", "Ag", "Ag", "Ag", "Ag", "Ag", "Ag", "Ag", "Ag", "Ag", "Ag", "Ag", "Ag", "Ag", "Ag", "Ag", "Ag", "Ag", "Ag", "Ag", "Ag", "Ag", "Ag", "Ag", "Ag", "Ag", "Ag", "Ag", "Ag", "Ag", "Ag", "Ag", "Ag", "Ag", "Ag", "Ag", "Ag", "Ag", "Ag", "Ag", "Ag", "Ag", "Ag", "Ag", "Ag", "Ag", "Ag", "Ag", "Ag", "Ag"], "cell": [[8.2096, 0.0, 0.0], [0.0, 9.178612, 0.0], [-2.086607, -0.99435, 21.018016]], "positions": [[4.089024, 8.256293, 16.627989], [6.142003, 0.903099, 17.234686], [4.088238, 2.681106, 18.264628], [4.086568, -0.025591, 19.234458], [6.138613, 1.785437, 20.091038], [6.138216, -0.969937, 21.029287], [2.067226, 1.858345, 0.949521], [4.119271, 3.669373, 1.806101], [4.117601, 0.962676, 2.775931], [2.063837, 2.740683, 3.805873], [2.064415, -0.023205, 4.41257], [4.09485, 1.889257, 15.314004], [6.152598, 3.696164, 14.006377], [2.047159, 0.931087, 13.394127], [4.10083, 2.707846, 12.372194], [4.102263, 0.012988, 11.399989], [2.05052, 1.821891, 10.520279], [4.103576, 3.630794, 9.64057], [4.10501, 0.935936, 8.668365], [6.158681, 2.712695, 7.646432], [2.053241, -0.052382, 7.034182], [4.11099, 1.754525, 5.726555], [6.141424, 3.666987, 16.627989], [-0.015197, 5.492405, 17.234686], [6.140638, 7.270412, 18.264628], [6.138968, 4.563715, 19.234458], [-0.018587, 6.374743, 20.091038], [-0.018984, 3.619369, 21.029287], [4.119626, 6.447651, 0.949521], [6.171671, 8.258679, 1.806101], [6.170001, 5.551982, 2.775931], [4.116237, 7.329989, 3.805873], [4.116815, 4.566101, 4.41257], [6.14725, 6.478563, 15.314004], [-0.004602, 8.28547, 14.006377], [4.099559, 5.520393, 13.394127], [6.15323, 7.297152, 12.372194], [6.154663, 4.602294, 11.399989], [4.10292, 6.411197, 10.520279], [6.155976, 8.2201, 9.64057], [6.15741, 5.525242, 8.668365], [0.001481, 7.302001, 7.646432], [4.105641, 4.536924, 7.034182], [6.16339, 6.343831, 5.726555], [-0.015776, 8.256293, 16.627989], [2.037203, 0.903099, 17.234686], [-0.016562, 2.681106, 18.264628], [-0.018232, -0.025591, 19.234458], [2.033813, 1.785437, 20.091038], [2.033416, -0.969937, 21.029287], [6.172026, 1.858345, 0.949521], [0.014471, 3.669373, 1.806101], [0.012801, 0.962676, 2.775931], [6.168637, 2.740683, 3.805873], [6.169215, -0.023205, 4.41257], [-0.00995, 1.889257, 15.314004], [2.047798, 3.696164, 14.006377], [6.151959, 0.931087, 13.394127], [-0.00397, 2.707846, 12.372194], [-0.002537, 0.012988, 11.399989], [6.15532, 1.821891, 10.520279], [-0.001224, 3.630794, 9.64057], [0.00021, 0.935936, 8.668365], [2.053881, 2.712695, 7.646432], [6.158041, -0.052382, 7.034182], [0.00619, 1.754525, 5.726555], [2.036624, 3.666987, 16.627989], [4.089603, 5.492405, 17.234686], [2.035838, 7.270412, 18.264628], [2.034168, 4.563715, 19.234458], [4.086213, 6.374743, 20.091038], [4.085816, 3.619369, 21.029287], [0.014826, 6.447651, 0.949521], [2.066871, 8.258679, 1.806101], [2.065201, 5.551982, 2.775931], [0.011437, 7.329989, 3.805873], [0.012015, 4.566101, 4.41257], [2.04245, 6.478563, 15.314004], [4.100198, 8.28547, 14.006377], [-0.005241, 5.520393, 13.394127], [2.04843, 7.297152, 12.372194], [2.049863, 4.602294, 11.399989], [-0.00188, 6.411197, 10.520279], [2.051176, 8.2201, 9.64057], [2.05261, 5.525242, 8.668365], [4.106281, 7.302001, 7.646432], [0.000841, 4.536924, 7.034182], [2.05859, 6.343831, 5.726555]]}}, {"cell": "Σ5(210) tilt boundary with one Cr", "site": "in place of one Ag, 0.0 Å from site 6, 12 neighbours at 2.76–3.00 Å and the next at 4.05, +3.9 µB", "energy_from_the_grain_eV": -0.002, "dft_version": "0.2.0", "k_mesh": [4, 4, 2], "energy_eV": -664919.314944515, "stress_GPa": [[1.35, 0.0127, -0.0452], [0.0127, 1.2514, 0.021], [-0.0452, 0.021, -0.0499]], "total_site_moment_bohr_magnetons": 4.03, "start_made_by": "relaxation in the learned potential PET-OMat", "start_angstrom": {"symbols": ["Ag", "Ag", "Ag", "Ag", "Ag", "Ag", "Ag", "Ag", "Ag", "Ag", "Ag", "Ag", "Ag", "Ag", "Ag", "Ag", "Ag", "Ag", "Ag", "Ag", "Ag", "Ag", "Ag", "Ag", "Ag", "Ag", "Ag", "Ag", "Ag", "Ag", "Ag", "Ag", "Ag", "Ag", "Ag", "Ag", "Ag", "Ag", "Ag", "Ag", "Ag", "Ag", "Ag", "Ag", "Ag", "Ag", "Ag", "Ag", "Ag", "Ag", "Ag", "Ag", "Ag", "Ag", "Ag", "Ag", "Ag", "Ag", "Ag", "Ag", "Ag", "Ag", "Ag", "Ag", "Ag", "Ag", "Ag", "Ag", "Ag", "Ag", "Ag", "Ag", "Ag", "Cr", "Ag", "Ag", "Ag", "Ag", "Ag", "Ag", "Ag", "Ag", "Ag", "Ag", "Ag", "Ag", "Ag", "Ag"], "cell": [[8.2096, 0.0, 0.0], [0.0, 9.178612, 0.0], [-2.086607, -0.99435, 21.018016]], "positions": [[4.086473, 8.249195, 16.639413], [6.140592, 0.895907, 17.245444], [4.086568, 2.673208, 18.275503], [4.085978, -0.035173, 19.24611], [6.137181, 1.777043, 20.100956], [6.147423, -0.981249, 21.047663], [2.065869, 1.846165, 0.96252], [4.118857, 3.666736, 1.813717], [4.108324, 0.953686, 2.776943], [2.063426, 2.745625, 3.811184], [2.06501, -0.024662, 4.408195], [4.095556, 1.888029, 15.324597], [6.153466, 3.703651, 14.01476], [2.047872, 0.939384, 13.400423], [4.102864, 2.715214, 12.378759], [4.103426, 0.020184, 11.406444], [2.052032, 1.83084, 10.525364], [4.104434, 3.639451, 9.643195], [4.104826, 0.943598, 8.673169], [6.158737, 2.721982, 7.65426], [2.053602, -0.040371, 7.037115], [4.114193, 1.764857, 5.727068], [6.138385, 3.661717, 16.637514], [-0.017399, 5.486386, 17.246991], [6.139907, 7.26471, 18.276377], [6.139315, 4.556562, 19.245398], [-0.01945, 6.3717, 20.112248], [-0.019899, 3.609829, 21.037455], [4.107509, 6.451323, 0.95726], [6.170863, 8.256436, 1.808032], [6.170304, 5.553745, 2.77784], [4.104191, 7.341758, 3.779462], [4.115847, 4.57892, 4.414533], [6.146595, 6.478228, 15.324062], [-0.002774, 8.292447, 14.013131], [4.101634, 5.529229, 13.400835], [6.154246, 7.305221, 12.379226], [6.155336, 4.610181, 11.406416], [4.104985, 6.419191, 10.524896], [6.157527, 8.229341, 9.644605], [6.157653, 5.533712, 8.671009], [0.001707, 7.310942, 7.650867], [4.104917, 4.546928, 7.035651], [6.163469, 6.361837, 5.72047], [-0.01738, 8.250519, 16.636315], [2.034397, 0.896598, 17.243936], [-0.017986, 2.675142, 18.274874], [-0.019337, -0.032497, 19.244216], [2.033507, 1.776348, 20.099795], [2.021916, -0.981007, 21.048541], [6.170531, 1.853472, 0.958252], [0.012838, 3.667326, 1.814382], [0.021555, 0.953931, 2.777106], [6.168725, 2.745343, 3.805835], [6.168921, -0.020885, 4.413603], [-0.010715, 1.890273, 15.32163], [2.051174, 3.704054, 14.014437], [6.154223, 0.939021, 13.398539], [-0.002278, 2.716868, 12.378127], [-0.000597, 0.021233, 11.405049], [6.156407, 1.82981, 10.525318], [0.000557, 3.64014, 9.644149], [0.001346, 0.944603, 8.671683], [2.054116, 2.720975, 7.646956], [6.157859, -0.041889, 7.036321], [0.0045, 1.765746, 5.726782], [2.03457, 3.661969, 16.637472], [4.086799, 5.487077, 17.249496], [2.033431, 7.265135, 18.277581], [2.031876, 4.556383, 19.244595], [4.085626, 6.366875, 20.099255], [4.084469, 3.61347, 21.038211], [0.025131, 6.451289, 0.957267], [2.065602, 8.260967, 1.814829], [2.065287, 5.565128, 2.773504], [0.024282, 7.341916, 3.779305], [0.013176, 4.579188, 4.414557], [2.041887, 6.476783, 15.323832], [4.101593, 8.294502, 14.016625], [-0.00424, 5.527923, 13.400114], [2.050982, 7.304276, 12.379139], [2.051999, 4.610272, 11.404967], [-0.00066, 6.419242, 10.526019], [2.052008, 8.227936, 9.645998], [2.052835, 5.534038, 8.670081], [4.105987, 7.311077, 7.651278], [0.000783, 4.546373, 7.035418], [2.05895, 6.360704, 5.727376]]}, "relaxed_by_dft_angstrom": {"symbols": ["Ag", "Ag", "Ag", "Ag", "Ag", "Ag", "Ag", "Ag", "Ag", "Ag", "Ag", "Ag", "Ag", "Ag", "Ag", "Ag", "Ag", "Ag", "Ag", "Ag", "Ag", "Ag", "Ag", "Ag", "Ag", "Ag", "Ag", "Ag", "Ag", "Ag", "Ag", "Ag", "Ag", "Ag", "Ag", "Ag", "Ag", "Ag", "Ag", "Ag", "Ag", "Ag", "Ag", "Ag", "Ag", "Ag", "Ag", "Ag", "Ag", "Ag", "Ag", "Ag", "Ag", "Ag", "Ag", "Ag", "Ag", "Ag", "Ag", "Ag", "Ag", "Ag", "Ag", "Ag", "Ag", "Ag", "Ag", "Ag", "Ag", "Ag", "Ag", "Ag", "Ag", "Cr", "Ag", "Ag", "Ag", "Ag", "Ag", "Ag", "Ag", "Ag", "Ag", "Ag", "Ag", "Ag", "Ag", "Ag"], "cell": [[8.2096, 0.0, 0.0], [0.0, 9.178612, 0.0], [-2.086607, -0.99435, 21.018016]], "positions": [[4.087731, 8.240391, 16.632435], [6.141599, 0.885587, 17.232404], [4.086516, 2.669614, 18.266996], [4.085777, -0.030909, 19.238752], [6.138886, 1.780332, 20.095308], [6.142597, -0.975367, 21.040842], [2.066167, 1.853429, 0.960712], [4.119852, 3.67019, 1.812939], [4.113979, 0.96282, 2.783066], [2.064717, 2.748794, 3.819763], [2.064625, -0.014542, 4.420149], [4.093882, 1.872458, 15.321687], [6.154761, 3.697702, 14.017476], [2.048884, 0.932623, 13.405411], [4.102499, 2.714717, 12.380174], [4.102854, 0.020965, 11.405634], [2.051425, 1.830332, 10.525904], [4.1034, 3.640104, 9.647158], [4.105561, 0.946661, 8.67377], [6.158254, 2.729251, 7.648422], [2.053148, -0.036084, 7.041443], [4.114871, 1.778321, 5.733144], [6.140724, 3.650186, 16.632791], [-0.016946, 5.475103, 17.228521], [6.138901, 7.259546, 18.268646], [6.138575, 4.557395, 19.239689], [-0.019212, 6.374681, 20.102755], [-0.019992, 3.621037, 21.035621], [4.114851, 6.451488, 0.957336], [6.170508, 8.260169, 1.810662], [6.170049, 5.556658, 2.784987], [4.110212, 7.345742, 3.803563], [4.112206, 4.580747, 4.420004], [6.146149, 6.462957, 15.320985], [-0.002568, 8.287884, 14.016331], [4.101798, 5.521495, 13.407291], [6.154695, 7.303322, 12.3803], [6.155117, 4.609196, 11.405644], [4.103903, 6.419011, 10.52751], [6.157044, 8.228935, 9.648267], [6.157592, 5.53448, 8.674137], [0.000412, 7.318124, 7.647127], [4.106121, 4.552697, 7.035841], [6.1643, 6.366395, 5.729372], [-0.018095, 8.240674, 16.632338], [2.033743, 0.885165, 17.230978], [-0.017821, 2.670326, 18.270522], [-0.018699, -0.034614, 19.24265], [2.031869, 1.780375, 20.094568], [2.027194, -0.975414, 21.040372], [6.170944, 1.856681, 0.957301], [0.01166, 3.670211, 1.813223], [0.016457, 0.962994, 2.782963], [6.169115, 2.756823, 3.823177], [6.169802, -0.01399, 4.420266], [-0.011131, 1.873804, 15.319674], [2.049399, 3.698427, 14.015995], [6.154001, 0.932373, 13.404513], [-0.002407, 2.715173, 12.37871], [-0.002004, 0.020758, 11.405028], [6.156226, 1.830488, 10.525877], [0.001235, 3.640171, 9.646603], [-8.8e-05, 0.946485, 8.673503], [2.053438, 2.728526, 7.641016], [6.157725, -0.036923, 7.036684], [0.003791, 1.778009, 5.732975], [2.03383, 3.650201, 16.631527], [4.087685, 5.474677, 17.230659], [2.034512, 7.259745, 18.267419], [2.033259, 4.557511, 19.239315], [4.085201, 6.369949, 20.093286], [4.084837, 3.612891, 21.033015], [0.017496, 6.451549, 0.956958], [2.065942, 8.263666, 1.815906], [2.065196, 5.560876, 2.776572], [0.019248, 7.345802, 3.803319], [0.017267, 4.580615, 4.420275], [2.041754, 6.463213, 15.320668], [4.102049, 8.288195, 14.016896], [-0.003753, 5.521678, 13.406681], [2.050199, 7.303013, 12.380916], [2.050503, 4.610787, 11.404372], [-0.001331, 6.419461, 10.526906], [2.052458, 8.228034, 9.65056], [2.052746, 5.536455, 8.671047], [4.106622, 7.317783, 7.647526], [0.000108, 4.553306, 7.035856], [2.059623, 6.370719, 5.730259]]}}, {"cell": "Σ5(210) tilt boundary with one Cr", "site": "in place of one Ag, 0.0 Å from site 4, 12 neighbours at 2.79–3.03 Å and the next at 3.95, +3.9 µB", "energy_from_the_grain_eV": 0.008, "dft_version": "0.2.0", "k_mesh": [4, 4, 2], "energy_eV": -664919.3046963782, "stress_GPa": [[1.3577, 0.0134, -0.0465], [0.0134, 1.2373, -0.0033], [-0.0465, -0.0033, -0.0575]], "total_site_moment_bohr_magnetons": 4.07, "start_made_by": "relaxation in the learned potential PET-OMat", "start_angstrom": {"symbols": ["Ag", "Ag", "Ag", "Ag", "Ag", "Ag", "Ag", "Ag", "Cr", "Ag", "Ag", "Ag", "Ag", "Ag", "Ag", "Ag", "Ag", "Ag", "Ag", "Ag", "Ag", "Ag", "Ag", "Ag", "Ag", "Ag", "Ag", "Ag", "Ag", "Ag", "Ag", "Ag", "Ag", "Ag", "Ag", "Ag", "Ag", "Ag", "Ag", "Ag", "Ag", "Ag", "Ag", "Ag", "Ag", "Ag", "Ag", "Ag", "Ag", "Ag", "Ag", "Ag", "Ag", "Ag", "Ag", "Ag", "Ag", "Ag", "Ag", "Ag", "Ag", "Ag", "Ag", "Ag", "Ag", "Ag", "Ag", "Ag", "Ag", "Ag", "Ag", "Ag", "Ag", "Ag", "Ag", "Ag", "Ag", "Ag", "Ag", "Ag", "Ag", "Ag", "Ag", "Ag", "Ag", "Ag", "Ag", "Ag"], "cell": [[8.2096, 0.0, 0.0], [0.0, 9.178612, 0.0], [-2.086607, -0.99435, 21.018016]], "positions": [[4.085842, 8.25322, 16.638517], [6.139732, 0.900019, 17.2435], [4.086748, 2.676995, 18.271785], [4.086726, -0.031332, 19.245711], [6.13753, 1.778687, 20.100219], [6.136842, -0.977028, 21.040937], [2.072357, 1.848256, 0.966685], [4.118506, 3.651317, 1.819423], [4.117062, 0.948095, 2.783971], [2.07938, 2.736906, 3.793467], [2.079306, -0.010338, 4.411393], [4.09505, 1.890201, 15.320642], [6.154196, 3.70359, 14.01175], [2.048098, 0.939114, 13.399094], [4.103009, 2.715404, 12.376458], [4.103754, 0.021332, 11.406385], [2.050843, 1.830973, 10.523421], [4.104739, 3.639361, 9.642742], [4.105201, 0.946166, 8.672141], [6.155193, 2.723687, 7.647659], [2.051626, -0.039786, 7.033776], [4.112025, 1.742354, 5.702046], [6.139041, 3.666132, 16.63434], [-0.017075, 5.490245, 17.246563], [6.139323, 7.266941, 18.27734], [6.138393, 4.557419, 19.245191], [-0.018779, 6.367421, 20.1026], [-0.018168, 3.610653, 21.03981], [4.118824, 6.439643, 0.956298], [6.162622, 8.259209, 1.818229], [6.172866, 5.552132, 2.781783], [4.116521, 7.341495, 3.801477], [4.116802, 4.573419, 4.417803], [6.146344, 6.48064, 15.322597], [-0.002195, 8.29253, 14.01493], [4.101997, 5.529185, 13.398675], [6.155284, 7.306593, 12.377132], [6.154982, 4.611659, 11.404751], [4.104731, 6.420659, 10.523918], [6.157207, 8.23123, 9.64248], [6.158138, 5.536139, 8.671736], [0.001959, 7.313657, 7.644869], [4.105074, 4.550739, 7.038987], [6.160409, 6.351663, 5.730189], [-0.016751, 8.253986, 16.637993], [2.035243, 0.900856, 17.247477], [-0.018046, 2.677123, 18.272595], [-0.019989, -0.031296, 19.246246], [2.033289, 1.778918, 20.098432], [2.032436, -0.969305, 21.052228], [6.164207, 1.847164, 0.967522], [0.013161, 3.665898, 1.81055], [0.012691, 0.959714, 2.786568], [6.152949, 2.73738, 3.793673], [6.154252, -0.009415, 4.412126], [-0.009981, 1.889976, 15.320685], [2.050778, 3.703542, 14.01162], [6.1542, 0.938657, 13.398529], [-0.002225, 2.716388, 12.376366], [-0.000949, 0.021133, 11.404446], [6.157619, 1.830818, 10.523263], [0.000275, 3.641614, 9.644777], [0.000939, 0.947824, 8.669096], [2.057618, 2.723499, 7.647173], [6.15966, -0.040406, 7.034886], [0.006494, 1.774899, 5.725569], [2.033982, 3.665034, 16.633569], [4.086579, 5.490278, 17.248102], [2.034101, 7.26856, 18.278096], [2.033014, 4.557301, 19.242281], [4.085144, 6.36695, 20.102797], [4.082608, 3.610403, 21.038672], [0.013859, 6.442286, 0.958241], [2.073825, 8.259435, 1.817179], [2.062498, 5.553134, 2.782252], [0.010981, 7.332468, 3.816545], [0.012168, 4.561338, 4.416584], [2.042423, 6.477679, 15.321287], [4.101193, 8.293035, 14.015606], [-0.004342, 5.528328, 13.398469], [2.050087, 7.306004, 12.376051], [2.052432, 4.611539, 11.404604], [-0.00039, 6.420971, 10.52302], [2.052261, 8.231047, 9.641892], [2.052297, 5.536491, 8.671756], [4.10563, 7.315887, 7.649918], [0.00056, 4.547109, 7.037786], [2.061386, 6.350448, 5.729897]]}, "relaxed_by_dft_angstrom": {"symbols": ["Ag", "Ag", "Ag", "Ag", "Ag", "Ag", "Ag", "Ag", "Cr", "Ag", "Ag", "Ag", "Ag", "Ag", "Ag", "Ag", "Ag", "Ag", "Ag", "Ag", "Ag", "Ag", "Ag", "Ag", "Ag", "Ag", "Ag", "Ag", "Ag", "Ag", "Ag", "Ag", "Ag", "Ag", "Ag", "Ag", "Ag", "Ag", "Ag", "Ag", "Ag", "Ag", "Ag", "Ag", "Ag", "Ag", "Ag", "Ag", "Ag", "Ag", "Ag", "Ag", "Ag", "Ag", "Ag", "Ag", "Ag", "Ag", "Ag", "Ag", "Ag", "Ag", "Ag", "Ag", "Ag", "Ag", "Ag", "Ag", "Ag", "Ag", "Ag", "Ag", "Ag", "Ag", "Ag", "Ag", "Ag", "Ag", "Ag", "Ag", "Ag", "Ag", "Ag", "Ag", "Ag", "Ag", "Ag", "Ag"], "cell": [[8.2096, 0.0, 0.0], [0.0, 9.178612, 0.0], [-2.086607, -0.99435, 21.018016]], "positions": [[4.086086, 8.242881, 16.633064], [6.140301, 0.887232, 17.230602], [4.085558, 2.67129, 18.267303], [4.086729, -0.031545, 19.241366], [6.137857, 1.783183, 20.092563], [6.137287, -0.973104, 21.035189], [2.070983, 1.853926, 0.963543], [4.117915, 3.661501, 1.815091], [4.117026, 0.961963, 2.793408], [2.064713, 2.743965, 3.811174], [2.069761, -0.013756, 4.421172], [4.093307, 1.874424, 15.320183], [6.154985, 3.698702, 14.016334], [2.049417, 0.931267, 13.406554], [4.102819, 2.71504, 12.379116], [4.102676, 0.020843, 11.407429], [2.051431, 1.83142, 10.527641], [4.104577, 3.642151, 9.646224], [4.105066, 0.948661, 8.676348], [6.154636, 2.731987, 7.6484], [2.053504, -0.032143, 7.037368], [4.11205, 1.764485, 5.719021], [6.139812, 3.652461, 16.632311], [-0.016938, 5.477286, 17.230193], [6.139217, 7.260648, 18.267338], [6.138311, 4.557957, 19.240288], [-0.019039, 6.371247, 20.094488], [-0.018018, 3.616579, 21.035702], [4.118397, 6.450747, 0.957602], [6.16637, 8.263449, 1.815024], [6.169329, 5.55458, 2.783972], [4.116864, 7.339293, 3.813993], [4.116907, 4.560584, 4.419951], [6.147082, 6.464062, 15.320495], [-0.003096, 8.286875, 14.016512], [4.101278, 5.52111, 13.405333], [6.1547, 7.303876, 12.378574], [6.155017, 4.610802, 11.403953], [4.103855, 6.421028, 10.525252], [6.157681, 8.231752, 9.647315], [6.159294, 5.539961, 8.671538], [0.001272, 7.321675, 7.63449], [4.105757, 4.558508, 7.036663], [6.15887, 6.361978, 5.730523], [-0.016121, 8.242892, 16.632371], [2.035224, 0.888663, 17.23517], [-0.016806, 2.671601, 18.267806], [-0.019646, -0.03155, 19.241328], [2.033201, 1.780802, 20.09679], [2.032665, -0.966985, 21.043721], [6.166135, 1.854048, 0.963451], [0.01337, 3.669537, 1.81068], [0.01261, 0.963229, 2.785933], [6.168824, 2.744147, 3.811354], [6.163436, -0.013072, 4.421281], [-0.009932, 1.87478, 15.320141], [2.049212, 3.696947, 14.015377], [6.153405, 0.932266, 13.406149], [-0.002737, 2.71389, 12.379761], [-0.001608, 0.020809, 11.405148], [6.156199, 1.831594, 10.527284], [0.000158, 3.642433, 9.648395], [0.000532, 0.949227, 8.673055], [2.0571, 2.732168, 7.648193], [6.157747, -0.032316, 7.037572], [0.007086, 1.784309, 5.733378], [2.034994, 3.653887, 16.631125], [4.087793, 5.477412, 17.229827], [2.034343, 7.260735, 18.267849], [2.033799, 4.558221, 19.240828], [4.085325, 6.371518, 20.09477], [4.083038, 3.61643, 21.035308], [0.013677, 6.444174, 0.956834], [2.069634, 8.263321, 1.814814], [2.065382, 5.554898, 2.784583], [0.011469, 7.338444, 3.818845], [0.012192, 4.577076, 4.421487], [2.040791, 6.46255, 15.318876], [4.102667, 8.285928, 14.017565], [-0.003353, 5.521532, 13.40232], [2.050151, 7.30399, 12.37854], [2.050876, 4.610933, 11.404539], [-0.001009, 6.422137, 10.522883], [2.052007, 8.231194, 9.646638], [2.051291, 5.539501, 8.672197], [4.105919, 7.322914, 7.647448], [0.000756, 4.551715, 7.036775], [2.064827, 6.362528, 5.730854]]}}, {"cell": "Σ5(210) tilt boundary with one Cr", "site": "in place of one Ag, 0.0 Å from site 2, 11 neighbours at 2.81–3.01 Å and the next at 3.80, +4.0 µB", "energy_from_the_grain_eV": 0.011, "dft_version": "0.2.0", "k_mesh": [4, 4, 2], "energy_eV": -664919.3016965343, "stress_GPa": [[1.324, 0.0134, -0.0454], [0.0134, 1.2338, -0.0295], [-0.0454, -0.0295, -0.0475]], "total_site_moment_bohr_magnetons": 4.1, "start_made_by": "relaxation in the learned potential PET-OMat", "start_angstrom": {"symbols": ["Ag", "Ag", "Ag", "Ag", "Ag", "Ag", "Ag", "Ag", "Ag", "Ag", "Ag", "Ag", "Ag", "Ag", "Ag", "Ag", "Ag", "Ag", "Ag", "Ag", "Ag", "Ag", "Ag", "Ag", "Ag", "Ag", "Ag", "Ag", "Ag", "Ag", "Ag", "Ag", "Ag", "Ag", "Ag", "Ag", "Ag", "Ag", "Ag", "Ag", "Ag", "Ag", "Ag", "Ag", "Ag", "Ag", "Ag", "Ag", "Ag", "Ag", "Ag", "Ag", "Ag", "Ag", "Ag", "Ag", "Ag", "Cr", "Ag", "Ag", "Ag", "Ag", "Ag", "Ag", "Ag", "Ag", "Ag", "Ag", "Ag", "Ag", "Ag", "Ag", "Ag", "Ag", "Ag", "Ag", "Ag", "Ag", "Ag", "Ag", "Ag", "Ag", "Ag", "Ag", "Ag", "Ag", "Ag", "Ag"], "cell": [[8.2096, 0.0, 0.0], [0.0, 9.178612, 0.0], [-2.086607, -0.99435, 21.018016]], "positions": [[4.081855, 8.258397, 16.632418], [6.140728, 0.905598, 17.216862], [4.088613, 2.682745, 18.262948], [4.088221, -0.020528, 19.237589], [6.137579, 1.789371, 20.089066], [6.137366, -0.965666, 21.036228], [2.065079, 1.862741, 0.954145], [4.118228, 3.672634, 1.809264], [4.116301, 0.96595, 2.782962], [2.062604, 2.741749, 3.812391], [2.063449, -0.022599, 4.421913], [4.119503, 1.874028, 15.293449], [6.153628, 3.660571, 14.008152], [2.048642, 0.930285, 13.403224], [4.100929, 2.703557, 12.38041], [4.104765, 0.015607, 11.409533], [2.051233, 1.827956, 10.526145], [4.105586, 3.636218, 9.649898], [4.104834, 0.940539, 8.678376], [6.158154, 2.717512, 7.664908], [2.052528, -0.047011, 7.04359], [4.113048, 1.757561, 5.735613], [6.139522, 3.677969, 16.628562], [-0.018018, 5.497348, 17.243385], [6.140149, 7.278528, 18.268356], [6.139545, 4.567629, 19.236185], [-0.019167, 6.380574, 20.097004], [-0.019943, 3.622192, 21.031574], [4.118444, 6.450006, 0.953272], [6.170302, 8.261489, 1.811902], [6.170318, 5.553086, 2.780309], [4.115812, 7.330496, 3.811436], [4.116164, 4.566243, 4.419153], [6.145652, 6.494896, 15.31962], [-0.013495, 8.297883, 14.014211], [4.107291, 5.519076, 13.407978], [6.155144, 7.304644, 12.382519], [6.155457, 4.607603, 11.41396], [4.104077, 6.415885, 10.531116], [6.15783, 8.226278, 9.64794], [6.1574, 5.52944, 8.682639], [-0.000135, 7.306961, 7.658816], [4.107739, 4.543105, 7.043009], [6.162896, 6.347053, 5.73566], [-0.010594, 8.260014, 16.632512], [2.03644, 0.910033, 17.230424], [-0.018881, 2.68238, 18.263352], [-0.020836, -0.020272, 19.238916], [2.033634, 1.788715, 20.091073], [2.032352, -0.96485, 21.037336], [6.170931, 1.861825, 0.953773], [0.013148, 3.673283, 1.810118], [0.012662, 0.965223, 2.782797], [6.168801, 2.742276, 3.809942], [6.16794, -0.021418, 4.418662], [-0.031668, 1.873598, 15.294273], [2.051292, 3.698685, 14.01085], [6.153427, 0.916668, 13.35729], [-0.000813, 2.704894, 12.381107], [-0.001924, 0.01652, 11.409834], [6.156186, 1.823588, 10.543244], [-0.001235, 3.636889, 9.651157], [0.000684, 0.941717, 8.677273], [2.054448, 2.718255, 7.655452], [6.158435, -0.045554, 7.04153], [0.004856, 1.759376, 5.735296], [2.033896, 3.66843, 16.63166], [4.088076, 5.496831, 17.246608], [2.034292, 7.277518, 18.273199], [2.033042, 4.567652, 19.237136], [4.086639, 6.379752, 20.095973], [4.084906, 3.623014, 21.029796], [0.014141, 6.450051, 0.952729], [2.065776, 8.261432, 1.814239], [2.064885, 5.55345, 2.781705], [0.010557, 7.330991, 3.810316], [0.011649, 4.567729, 4.420337], [2.043827, 6.470444, 15.321824], [4.112484, 8.297541, 14.013732], [-0.010324, 5.518035, 13.412415], [2.049587, 7.295125, 12.38772], [2.051261, 4.609051, 11.407515], [0.000135, 6.415334, 10.532264], [2.051306, 8.224316, 9.649663], [2.052229, 5.530718, 8.677161], [4.107242, 7.308794, 7.658739], [-0.001384, 4.541174, 7.043413], [2.058869, 6.34646, 5.737812]]}, "relaxed_by_dft_angstrom": {"symbols": ["Ag", "Ag", "Ag", "Ag", "Ag", "Ag", "Ag", "Ag", "Ag", "Ag", "Ag", "Ag", "Ag", "Ag", "Ag", "Ag", "Ag", "Ag", "Ag", "Ag", "Ag", "Ag", "Ag", "Ag", "Ag", "Ag", "Ag", "Ag", "Ag", "Ag", "Ag", "Ag", "Ag", "Ag", "Ag", "Ag", "Ag", "Ag", "Ag", "Ag", "Ag", "Ag", "Ag", "Ag", "Ag", "Ag", "Ag", "Ag", "Ag", "Ag", "Ag", "Ag", "Ag", "Ag", "Ag", "Ag", "Ag", "Cr", "Ag", "Ag", "Ag", "Ag", "Ag", "Ag", "Ag", "Ag", "Ag", "Ag", "Ag", "Ag", "Ag", "Ag", "Ag", "Ag", "Ag", "Ag", "Ag", "Ag", "Ag", "Ag", "Ag", "Ag", "Ag", "Ag", "Ag", "Ag", "Ag", "Ag"], "cell": [[8.2096, 0.0, 0.0], [0.0, 9.178612, 0.0], [-2.086607, -0.99435, 21.018016]], "positions": [[4.083228, 8.258483, 16.628935], [6.140469, 0.900899, 17.205575], [4.089549, 2.680507, 18.266854], [4.088202, -0.024601, 19.239592], [6.137898, 1.786073, 20.089287], [6.137502, -0.967467, 21.035301], [2.065833, 1.860895, 0.958281], [4.11795, 3.67362, 1.811451], [4.117598, 0.969435, 2.785821], [2.064566, 2.752619, 3.8195], [2.064628, -0.013376, 4.421705], [4.087259, 1.877884, 15.312509], [6.154468, 3.666403, 14.012741], [2.049353, 0.930542, 13.400183], [4.101441, 2.703623, 12.381426], [4.102411, 0.013604, 11.408796], [2.051089, 1.824796, 10.521268], [4.107044, 3.633344, 9.647152], [4.105423, 0.941494, 8.673971], [6.158192, 2.723612, 7.650115], [2.052942, -0.03921, 7.037141], [4.112729, 1.777229, 5.732087], [6.140246, 3.667581, 16.625546], [-0.020737, 5.490406, 17.233599], [6.139312, 7.275153, 18.265304], [6.138279, 4.565063, 19.236712], [-0.019694, 6.377649, 20.093982], [-0.020763, 3.621574, 21.035541], [4.118514, 6.451028, 0.958437], [6.170858, 8.263545, 1.812958], [6.169927, 5.559115, 2.784274], [4.116944, 7.34226, 3.820385], [4.116711, 4.576176, 4.420628], [6.147036, 6.48693, 15.317489], [0.015817, 8.27885, 14.015511], [4.108282, 5.510302, 13.410679], [6.154642, 7.301346, 12.390057], [6.155082, 4.599344, 11.409218], [4.108714, 6.411421, 10.526252], [6.156777, 8.225553, 9.652082], [6.157572, 5.531012, 8.67569], [-0.000488, 7.314634, 7.646376], [4.107323, 4.54866, 7.036339], [6.164247, 6.36387, 5.731293], [-0.013368, 8.258364, 16.628693], [2.035326, 0.90206, 17.241793], [-0.020345, 2.680734, 18.267169], [-0.02098, -0.02447, 19.239537], [2.033271, 1.78642, 20.095153], [2.032572, -0.967789, 21.034913], [6.171481, 1.86081, 0.958115], [0.013592, 3.67334, 1.810313], [0.012522, 0.969704, 2.785803], [6.168788, 2.752814, 3.819287], [6.16936, -0.01321, 4.422798], [-0.002881, 1.877221, 15.311704], [2.049188, 3.698492, 14.016362], [6.153351, 0.903885, 13.40993], [-0.001721, 2.703068, 12.381623], [-0.002314, 0.013603, 11.408448], [6.156157, 1.818325, 10.543505], [-0.002516, 3.633517, 9.646923], [-0.000369, 0.941429, 8.673603], [2.053269, 2.725867, 7.64602], [6.157548, -0.040689, 7.038698], [0.006396, 1.776032, 5.731667], [2.035679, 3.666499, 16.635482], [4.092197, 5.490559, 17.233072], [2.034489, 7.269407, 18.266442], [2.033727, 4.565045, 19.243138], [4.085918, 6.377849, 20.094065], [4.086013, 3.621409, 21.035304], [0.013883, 6.450501, 0.956217], [2.065533, 8.263439, 1.81272], [2.064817, 5.559863, 2.78549], [0.011629, 7.341786, 3.819665], [0.012399, 4.575813, 4.419761], [2.041359, 6.446907, 15.325101], [4.084162, 8.278806, 14.015777], [-0.010293, 5.510766, 13.409436], [2.050313, 7.286175, 12.369885], [2.050337, 4.6034, 11.400767], [-0.006122, 6.411521, 10.526386], [2.052119, 8.220338, 9.644403], [2.052514, 5.530922, 8.671854], [4.10705, 7.314344, 7.646034], [-0.001548, 4.548703, 7.035504], [2.059356, 6.365831, 5.733257]]}}, {"cell": "Σ5(210) tilt boundary with one Cr", "site": "interstitial, 11 neighbours at 2.60–3.32 Å and the next at 4.08, +3.8 µB", "energy_from_the_grain_eV": 0.298, "dft_version": "0.2.0", "k_mesh": [4, 4, 2], "energy_eV": -672522.9045623029, "stress_GPa": [[0.3717, 0.0177, -0.0375], [0.0177, 0.242, 0.0061], [-0.0375, 0.0061, -1.1786]], "total_site_moment_bohr_magnetons": 3.94, "start_made_by": "relaxation in the learned potential PET-OMat", "start_angstrom": {"symbols": ["Ag", "Ag", "Ag", "Ag", "Ag", "Ag", "Ag", "Ag", "Ag", "Ag", "Ag", "Ag", "Ag", "Ag", "Ag", "Ag", "Ag", "Ag", "Ag", "Ag", "Ag", "Ag", "Ag", "Ag", "Ag", "Ag", "Ag", "Ag", "Ag", "Ag", "Ag", "Ag", "Ag", "Ag", "Ag", "Ag", "Ag", "Ag", "Ag", "Ag", "Ag", "Ag", "Ag", "Ag", "Ag", "Ag", "Ag", "Ag", "Ag", "Ag", "Ag", "Ag", "Ag", "Ag", "Ag", "Ag", "Ag", "Ag", "Ag", "Ag", "Ag", "Ag", "Ag", "Ag", "Ag", "Ag", "Ag", "Ag", "Ag", "Ag", "Ag", "Ag", "Ag", "Ag", "Ag", "Ag", "Ag", "Ag", "Ag", "Ag", "Ag", "Ag", "Ag", "Ag", "Ag", "Ag", "Ag", "Ag", "Cr"], "cell": [[8.2096, 0.0, 0.0], [0.0, 9.178612, 0.0], [-2.086607, -0.99435, 21.018016]], "positions": [[4.080618, 8.216476, 16.616248], [6.132011, 0.872902, 17.210983], [4.083893, 2.661441, 18.266853], [4.079405, -0.051384, 19.187278], [6.132108, 1.770874, 20.057509], [6.130561, -0.990648, 20.991198], [2.058763, 1.855428, 0.89581], [4.083867, 3.684268, 1.762434], [4.089904, 0.940978, 2.712197], [2.056581, 2.704757, 3.723966], [2.057072, 0.00031, 4.415327], [4.081927, 1.876222, 15.336485], [6.145828, 3.688429, 14.011829], [2.039476, 0.908879, 13.44381], [4.086381, 2.685975, 12.424646], [4.094113, -0.013814, 11.439181], [2.04311, 1.803556, 10.597502], [4.06477, 3.628759, 9.704092], [4.076791, 0.894348, 8.739194], [6.14742, 2.659726, 8.010454], [2.043126, -0.053223, 7.036331], [4.123981, 1.837345, 5.734112], [6.131448, 3.640654, 16.629367], [-0.024697, 5.460341, 17.233667], [6.132866, 7.240074, 18.248767], [6.122365, 4.547899, 19.230014], [-0.027075, 6.357442, 20.078828], [-0.028239, 3.621174, 20.989646], [4.14131, 6.455771, 0.940976], [6.163529, 8.258044, 1.810169], [6.16219, 5.539379, 2.860262], [4.107862, 7.373213, 3.769978], [3.954659, 4.613258, 4.390376], [6.141937, 6.450735, 15.317054], [-0.005177, 8.256265, 14.024995], [4.093835, 5.50094, 13.405186], [6.148473, 7.281756, 12.395676], [6.147405, 4.58765, 11.396365], [4.128491, 6.408185, 10.541989], [6.149641, 8.202755, 9.641382], [6.150462, 5.490274, 8.581303], [-0.013088, 7.324762, 7.681437], [3.915194, 4.558692, 7.075278], [6.154878, 6.644778, 5.716546], [-0.024941, 8.223701, 16.631218], [2.030491, 0.870929, 17.218539], [-0.029027, 2.657112, 18.256086], [-0.026233, -0.046609, 19.214098], [2.024608, 1.772575, 20.056922], [2.024888, -0.991549, 20.989843], [6.163451, 1.8257, 0.836855], [0.031289, 3.683349, 1.762529], [0.024562, 0.94106, 2.714114], [6.160556, 2.708363, 3.477953], [6.160523, 0.068961, 4.405595], [-0.012898, 1.87685, 15.335269], [2.040146, 3.683965, 14.042975], [6.145082, 0.904784, 13.475735], [-0.003333, 2.686479, 12.423547], [-0.008169, -0.015283, 11.444054], [6.148298, 1.774378, 10.666498], [0.021956, 3.628605, 9.702984], [0.011508, 0.896211, 8.741765], [2.045645, 2.641389, 7.755431], [6.150624, 0.033001, 7.049062], [-0.023094, 1.83958, 5.733566], [2.028952, 3.639011, 16.652714], [4.082268, 5.460981, 17.225299], [2.026896, 7.238358, 18.247706], [2.036334, 4.550867, 19.240624], [4.079451, 6.365112, 20.075354], [4.078228, 3.613289, 21.040532], [-0.02443, 6.454784, 0.936769], [2.057423, 8.276456, 1.779643], [2.05495, 5.606329, 2.67678], [0.002933, 7.372266, 3.771901], [0.155399, 4.609324, 4.392417], [2.031608, 6.448706, 15.316952], [4.087122, 8.256116, 14.014067], [-0.014126, 5.501029, 13.403503], [2.04009, 7.280432, 12.384258], [2.043072, 4.599499, 11.457626], [-0.040362, 6.406478, 10.539164], [2.043541, 8.230815, 9.672276], [2.047421, 5.577439, 8.792951], [4.10423, 7.324207, 7.679093], [0.181149, 4.562602, 7.076248], [2.050591, 6.455232, 5.725867], [6.155809, 3.93498, 5.757769]]}, "relaxed_by_dft_angstrom": {"symbols": ["Ag", "Ag", "Ag", "Ag", "Ag", "Ag", "Ag", "Ag", "Ag", "Ag", "Ag", "Ag", "Ag", "Ag", "Ag", "Ag", "Ag", "Ag", "Ag", "Ag", "Ag", "Ag", "Ag", "Ag", "Ag", "Ag", "Ag", "Ag", "Ag", "Ag", "Ag", "Ag", "Ag", "Ag", "Ag", "Ag", "Ag", "Ag", "Ag", "Ag", "Ag", "Ag", "Ag", "Ag", "Ag", "Ag", "Ag", "Ag", "Ag", "Ag", "Ag", "Ag", "Ag", "Ag", "Ag", "Ag", "Ag", "Ag", "Ag", "Ag", "Ag", "Ag", "Ag", "Ag", "Ag", "Ag", "Ag", "Ag", "Ag", "Ag", "Ag", "Ag", "Ag", "Ag", "Ag", "Ag", "Ag", "Ag", "Ag", "Ag", "Ag", "Ag", "Ag", "Ag", "Ag", "Ag", "Ag", "Ag", "Cr"], "cell": [[8.2096, 0.0, 0.0], [0.0, 9.178612, 0.0], [-2.086607, -0.99435, 21.018016]], "positions": [[4.080997, 8.20692, 16.613473], [6.130355, 0.863141, 17.19385], [4.083709, 2.656396, 18.261108], [4.078702, -0.052615, 19.181941], [6.132319, 1.768553, 20.047257], [6.128696, -0.990163, 20.982939], [2.059488, 1.855432, 0.887371], [4.080876, 3.685994, 1.755952], [4.090774, 0.944006, 2.70989], [2.056968, 2.703302, 3.715239], [2.056864, -5.3e-05, 4.41619], [4.079792, 1.863349, 15.338252], [6.146004, 3.681114, 14.01675], [2.039721, 0.898385, 13.457364], [4.086945, 2.681888, 12.432813], [4.096617, -0.013635, 11.446056], [2.04174, 1.803678, 10.610562], [4.061061, 3.631273, 9.708819], [4.076211, 0.894341, 8.748354], [6.146765, 2.665343, 8.028673], [2.045097, -0.051278, 7.036852], [4.079248, 1.832621, 5.737829], [6.13108, 3.635506, 16.626624], [-0.026077, 5.450817, 17.224202], [6.132994, 7.234828, 18.242618], [6.120224, 4.547293, 19.228374], [-0.027335, 6.355194, 20.074779], [-0.028718, 3.619915, 20.981425], [4.145502, 6.457116, 0.938676], [6.163584, 8.26437, 1.809841], [6.161822, 5.544256, 2.86214], [4.113512, 7.38299, 3.776423], [3.938014, 4.618482, 4.386], [6.141601, 6.434713, 15.317128], [-0.00341, 8.243527, 14.029102], [4.095616, 5.491881, 13.414622], [6.148198, 7.281136, 12.399611], [6.147297, 4.586935, 11.39761], [4.131316, 6.410193, 10.545905], [6.148757, 8.20731, 9.644235], [6.150185, 5.490964, 8.578778], [-0.018089, 7.335447, 7.677916], [3.889026, 4.569777, 7.074544], [6.155499, 6.674698, 5.714753], [-0.025499, 8.215962, 16.627367], [2.030605, 0.861065, 17.203264], [-0.030364, 2.651086, 18.24733], [-0.026022, -0.048876, 19.208534], [2.024115, 1.770482, 20.04664], [2.026389, -0.990706, 20.983443], [6.163428, 1.826377, 0.830312], [0.036552, 3.68495, 1.755633], [0.02558, 0.94216, 2.708523], [6.164834, 2.719845, 3.463882], [6.161204, 0.091135, 4.409251], [-0.012107, 1.864017, 15.338654], [2.042541, 3.675536, 14.047745], [6.14592, 0.893359, 13.493881], [-0.003423, 2.68341, 12.433189], [-0.012413, -0.014617, 11.450388], [6.148359, 1.77685, 10.677941], [0.025896, 3.631541, 9.706937], [0.011486, 0.895376, 8.747809], [2.045252, 2.639758, 7.768886], [6.14968, 0.053754, 7.046369], [0.024301, 1.832516, 5.736026], [2.028821, 3.633968, 16.649962], [4.081883, 5.45113, 17.218869], [2.025734, 7.233567, 18.241612], [2.036652, 4.549733, 19.237835], [4.078529, 6.366017, 20.071105], [4.078352, 3.611187, 21.036404], [-0.029219, 6.456553, 0.936141], [2.0578, 8.281604, 1.771823], [2.055478, 5.61793, 2.665284], [-0.000894, 7.381636, 3.779119], [0.170706, 4.614546, 4.386125], [2.031484, 6.43053, 15.318546], [4.08633, 8.245055, 14.019023], [-0.013712, 5.490831, 13.41298], [2.040276, 7.276486, 12.38652], [2.042369, 4.598656, 11.462015], [-0.044209, 6.409541, 10.545184], [2.043167, 8.237536, 9.682686], [2.046583, 5.591642, 8.8073], [4.108903, 7.334208, 7.676407], [0.206292, 4.573562, 7.074814], [2.051578, 6.480199, 5.722204], [6.155695, 3.937067, 5.76405]]}}, {"cell": "clean Σ9(221) tilt boundary", "dft_version": "0.2.0", "k_mesh": [4, 4, 2], "energy_eV": -729973.9654584253, "stress_GPa": [[0.9094, 0.0, -0.0], [0.0, -0.1898, 0.0012], [-0.0, 0.0012, -0.1653]], "total_site_moment_bohr_magnetons": 0.0, "start_made_by": "relaxation in the learned potential PET-OMat", "start_angstrom": {"symbols": ["Ag", "Ag", "Ag", "Ag", "Ag", "Ag", "Ag", "Ag", "Ag", "Ag", "Ag", "Ag", "Ag", "Ag", "Ag", "Ag", "Ag", "Ag", "Ag", "Ag", "Ag", "Ag", "Ag", "Ag", "Ag", "Ag", "Ag", "Ag", "Ag", "Ag", "Ag", "Ag", "Ag", "Ag", "Ag", "Ag", "Ag", "Ag", "Ag", "Ag", "Ag", "Ag", "Ag", "Ag", "Ag", "Ag", "Ag", "Ag", "Ag", "Ag", "Ag", "Ag", "Ag", "Ag", "Ag", "Ag", "Ag", "Ag", "Ag", "Ag", "Ag", "Ag", "Ag", "Ag", "Ag", "Ag", "Ag", "Ag", "Ag", "Ag", "Ag", "Ag", "Ag", "Ag", "Ag", "Ag", "Ag", "Ag", "Ag", "Ag", "Ag", "Ag", "Ag", "Ag", "Ag", "Ag", "Ag", "Ag", "Ag", "Ag", "Ag", "Ag", "Ag", "Ag", "Ag", "Ag"], "cell": [[8.707596, 0.0, -0.0], [-0.0, 8.707596, -0.0], [0.0, -0.87076, 22.539511]], "positions": [[0.721107, 5.164327, 16.982692], [2.172373, 0.85327, 18.207372], [0.721107, 3.188183, 18.85959], [2.172373, 5.669962, 19.395938], [0.721107, -0.659623, 20.12996], [2.172373, 1.745143, 20.911504], [0.721107, 4.210205, 21.51801], [2.172373, 6.636723, 22.15543], [0.721107, 1.18628, 0.41057], [2.172373, 3.612797, 1.04799], [0.721107, 6.07786, 1.654497], [2.172373, 8.482626, 2.43604], [0.721107, 2.153041, 3.170062], [2.172373, 4.634819, 3.706411], [0.721107, 6.969732, 4.358628], [2.172373, 2.658675, 5.583309], [2.172373, 7.520952, 16.382705], [0.721107, 1.277627, 15.784224], [2.172373, 3.648886, 15.05628], [0.721107, 6.07953, 14.312937], [2.172373, -0.187838, 13.683051], [0.721107, 2.218915, 13.018023], [2.172373, 4.634779, 12.289835], [0.721107, 7.057175, 11.613167], [2.172373, 0.765828, 10.952833], [0.721107, 3.188224, 10.276165], [2.172373, 5.604088, 9.547977], [0.721107, 8.010841, 8.882949], [2.172373, 1.743473, 8.253064], [0.721107, 4.174116, 7.50972], [2.172373, 6.545376, 6.781776], [0.721107, 0.302051, 6.183296], [3.623639, 5.164327, 16.982692], [5.074905, 0.85327, 18.207372], [3.623639, 3.188183, 18.85959], [5.074905, 5.669962, 19.395938], [3.623639, -0.659623, 20.12996], [5.074905, 1.745143, 20.911504], [3.623639, 4.210205, 21.51801], [5.074905, 6.636723, 22.15543], [3.623639, 1.18628, 0.41057], [5.074905, 3.612797, 1.04799], [3.623639, 6.07786, 1.654497], [5.074905, 8.482626, 2.43604], [3.623639, 2.153041, 3.170062], [5.074905, 4.634819, 3.706411], [3.623639, 6.969732, 4.358628], [5.074905, 2.658675, 5.583309], [5.074905, 7.520952, 16.382705], [3.623639, 1.277627, 15.784224], [5.074905, 3.648886, 15.05628], [3.623639, 6.07953, 14.312937], [5.074905, -0.187838, 13.683051], [3.623639, 2.218915, 13.018023], [5.074905, 4.634779, 12.289835], [3.623639, 7.057175, 11.613167], [5.074905, 0.765828, 10.952833], [3.623639, 3.188224, 10.276165], [5.074905, 5.604088, 9.547977], [3.623639, 8.010841, 8.882949], [5.074905, 1.743473, 8.253064], [3.623639, 4.174116, 7.50972], [5.074905, 6.545376, 6.781776], [3.623639, 0.302051, 6.183296], [6.526171, 5.164327, 16.982692], [7.977437, 0.85327, 18.207372], [6.526171, 3.188183, 18.85959], [7.977437, 5.669962, 19.395938], [6.526171, -0.659623, 20.12996], [7.977437, 1.745143, 20.911504], [6.526171, 4.210205, 21.51801], [7.977437, 6.636723, 22.15543], [6.526171, 1.18628, 0.41057], [7.977437, 3.612797, 1.04799], [6.526171, 6.07786, 1.654497], [7.977437, 8.482626, 2.43604], [6.526171, 2.153041, 3.170062], [7.977437, 4.634819, 3.706411], [6.526171, 6.969732, 4.358628], [7.977437, 2.658675, 5.583309], [7.977437, 7.520952, 16.382705], [6.526171, 1.277627, 15.784224], [7.977437, 3.648886, 15.05628], [6.526171, 6.07953, 14.312937], [7.977437, -0.187838, 13.683051], [6.526171, 2.218915, 13.018023], [7.977437, 4.634779, 12.289835], [6.526171, 7.057175, 11.613167], [7.977437, 0.765828, 10.952833], [6.526171, 3.188224, 10.276165], [7.977437, 5.604088, 9.547977], [6.526171, 8.010841, 8.882949], [7.977437, 1.743473, 8.253064], [6.526171, 4.174116, 7.50972], [7.977437, 6.545376, 6.781776], [6.526171, 0.302051, 6.183296]]}, "relaxed_by_dft_angstrom": {"symbols": ["Ag", "Ag", "Ag", "Ag", "Ag", "Ag", "Ag", "Ag", "Ag", "Ag", "Ag", "Ag", "Ag", "Ag", "Ag", "Ag", "Ag", "Ag", "Ag", "Ag", "Ag", "Ag", "Ag", "Ag", "Ag", "Ag", "Ag", "Ag", "Ag", "Ag", "Ag", "Ag", "Ag", "Ag", "Ag", "Ag", "Ag", "Ag", "Ag", "Ag", "Ag", "Ag", "Ag", "Ag", "Ag", "Ag", "Ag", "Ag", "Ag", "Ag", "Ag", "Ag", "Ag", "Ag", "Ag", "Ag", "Ag", "Ag", "Ag", "Ag", "Ag", "Ag", "Ag", "Ag", "Ag", "Ag", "Ag", "Ag", "Ag", "Ag", "Ag", "Ag", "Ag", "Ag", "Ag", "Ag", "Ag", "Ag", "Ag", "Ag", "Ag", "Ag", "Ag", "Ag", "Ag", "Ag", "Ag", "Ag", "Ag", "Ag", "Ag", "Ag", "Ag", "Ag", "Ag", "Ag"], "cell": [[8.707596, 0.0, 0.0], [0.0, 8.707596, 0.0], [0.0, -0.87076, 22.539511]], "positions": [[0.721107, 5.164327, 16.982692], [2.172373, 0.85327, 18.207372], [0.721107, 3.188183, 18.85959], [2.172373, 5.669962, 19.395938], [0.721107, -0.659623, 20.12996], [2.172373, 1.745143, 20.911504], [0.721107, 4.210205, 21.51801], [2.172373, 6.636723, 22.15543], [0.721107, 1.18628, 0.41057], [2.172373, 3.612797, 1.04799], [0.721107, 6.07786, 1.654497], [2.172373, 8.482626, 2.43604], [0.721107, 2.153041, 3.170062], [2.172373, 4.634819, 3.706411], [0.721107, 6.969732, 4.358628], [2.172373, 2.658675, 5.583309], [2.172373, 7.520952, 16.382705], [0.721107, 1.277627, 15.784224], [2.172373, 3.648886, 15.05628], [0.721107, 6.07953, 14.312937], [2.172373, -0.187838, 13.683051], [0.721107, 2.218915, 13.018023], [2.172373, 4.634779, 12.289835], [0.721107, 7.057175, 11.613167], [2.172373, 0.765828, 10.952833], [0.721107, 3.188224, 10.276165], [2.172373, 5.604088, 9.547977], [0.721107, 8.010841, 8.882949], [2.172373, 1.743473, 8.253064], [0.721107, 4.174116, 7.50972], [2.172373, 6.545376, 6.781776], [0.721107, 0.302051, 6.183296], [3.623639, 5.164327, 16.982692], [5.074905, 0.85327, 18.207372], [3.623639, 3.188183, 18.85959], [5.074905, 5.669962, 19.395938], [3.623639, -0.659623, 20.12996], [5.074905, 1.745143, 20.911504], [3.623639, 4.210205, 21.51801], [5.074905, 6.636723, 22.15543], [3.623639, 1.18628, 0.41057], [5.074905, 3.612797, 1.04799], [3.623639, 6.07786, 1.654497], [5.074905, 8.482626, 2.43604], [3.623639, 2.153041, 3.170062], [5.074905, 4.634819, 3.706411], [3.623639, 6.969732, 4.358628], [5.074905, 2.658675, 5.583309], [5.074905, 7.520952, 16.382705], [3.623639, 1.277627, 15.784224], [5.074905, 3.648886, 15.05628], [3.623639, 6.07953, 14.312937], [5.074905, -0.187838, 13.683051], [3.623639, 2.218915, 13.018023], [5.074905, 4.634779, 12.289835], [3.623639, 7.057175, 11.613167], [5.074905, 0.765828, 10.952833], [3.623639, 3.188224, 10.276165], [5.074905, 5.604088, 9.547977], [3.623639, 8.010841, 8.882949], [5.074905, 1.743473, 8.253064], [3.623639, 4.174116, 7.50972], [5.074905, 6.545376, 6.781776], [3.623639, 0.302051, 6.183296], [6.526171, 5.164327, 16.982692], [7.977437, 0.85327, 18.207372], [6.526171, 3.188183, 18.85959], [7.977437, 5.669962, 19.395938], [6.526171, -0.659623, 20.12996], [7.977437, 1.745143, 20.911504], [6.526171, 4.210205, 21.51801], [7.977437, 6.636723, 22.15543], [6.526171, 1.18628, 0.41057], [7.977437, 3.612797, 1.04799], [6.526171, 6.07786, 1.654497], [7.977437, 8.482626, 2.43604], [6.526171, 2.153041, 3.170062], [7.977437, 4.634819, 3.706411], [6.526171, 6.969732, 4.358628], [7.977437, 2.658675, 5.583309], [7.977437, 7.520952, 16.382705], [6.526171, 1.277627, 15.784224], [7.977437, 3.648886, 15.05628], [6.526171, 6.07953, 14.312937], [7.977437, -0.187838, 13.683051], [6.526171, 2.218915, 13.018023], [7.977437, 4.634779, 12.289835], [6.526171, 7.057175, 11.613167], [7.977437, 0.765828, 10.952833], [6.526171, 3.188224, 10.276165], [7.977437, 5.604088, 9.547977], [6.526171, 8.010841, 8.882949], [7.977437, 1.743473, 8.253064], [6.526171, 4.174116, 7.50972], [7.977437, 6.545376, 6.781776], [6.526171, 0.302051, 6.183296]]}}, {"cell": "Σ9(221) tilt boundary with one Cr", "site": "in place of one Ag, 0.0 Å from site 10, with like sites only 2.90 Å apart, 12 neighbours at 2.84–2.94 Å and the next at 4.06, +4.0 µB", "energy_from_the_grain_eV": -0.01, "dft_version": "0.2.0", "k_mesh": [4, 4, 2], "energy_eV": -725752.0515924353, "stress_GPa": [[0.9455, -0.0, -0.0], [-0.0, -0.1631, -0.0103], [-0.0, -0.0103, -0.0114]], "total_site_moment_bohr_magnetons": 4.14, "start_made_by": "relaxation in the learned potential PET-OMat", "start_angstrom": {"symbols": ["Ag", "Ag", "Ag", "Ag", "Ag", "Ag", "Ag", "Ag", "Ag", "Ag", "Ag", "Ag", "Ag", "Ag", "Ag", "Ag", "Ag", "Ag", "Ag", "Ag", "Ag", "Ag", "Ag", "Ag", "Ag", "Ag", "Ag", "Ag", "Ag", "Ag", "Ag", "Ag", "Ag", "Ag", "Ag", "Ag", "Ag", "Ag", "Ag", "Ag", "Ag", "Ag", "Ag", "Ag", "Ag", "Ag", "Ag", "Ag", "Ag", "Ag", "Ag", "Ag", "Ag", "Ag", "Ag", "Ag", "Ag", "Ag", "Ag", "Ag", "Ag", "Ag", "Ag", "Ag", "Ag", "Ag", "Ag", "Ag", "Ag", "Ag", "Ag", "Ag", "Ag", "Cr", "Ag", "Ag", "Ag", "Ag", "Ag", "Ag", "Ag", "Ag", "Ag", "Ag", "Ag", "Ag", "Ag", "Ag", "Ag", "Ag", "Ag", "Ag", "Ag", "Ag", "Ag", "Ag"], "cell": [[8.707596, 0.0, 0.0], [0.0, 8.707596, 0.0], [0.0, -0.87076, 22.539511]], "positions": [[0.72143, 5.163755, 16.991621], [2.172983, 0.861871, 18.212059], [0.722134, 3.195074, 18.875241], [2.171693, 5.675424, 19.405972], [0.721426, -0.651811, 20.135832], [2.174295, 1.748821, 20.91759], [0.71374, 4.20502, 21.540233], [2.171753, 6.642566, 22.162834], [0.715484, 1.205847, 0.417254], [2.164922, 3.619503, 1.055117], [0.717342, 6.074029, 1.659544], [2.171219, 8.489243, 2.435751], [0.717031, 2.168502, 3.159906], [2.176085, 4.640506, 3.71202], [0.720588, 6.975441, 4.359169], [2.173542, 2.662408, 5.586233], [2.173647, 7.522461, 16.391652], [0.722324, 1.277668, 15.787492], [2.173406, 3.650834, 15.061449], [0.722503, 6.080746, 14.320844], [2.173595, -0.187137, 13.687887], [0.722197, 2.220534, 13.021328], [2.173496, 4.637068, 12.293765], [0.722058, 7.05903, 11.618078], [2.173224, 0.767565, 10.956102], [0.721389, 3.190837, 10.278352], [2.172848, 5.607128, 9.55063], [0.721733, 8.012884, 8.886174], [2.172267, 1.745459, 8.255249], [0.721614, 4.176823, 7.510072], [2.173251, 6.547558, 6.781351], [0.722319, 0.304508, 6.183919], [3.624583, 5.165941, 16.990104], [5.076184, 0.861871, 18.212059], [3.624583, 3.194795, 18.871209], [5.077473, 5.675424, 19.405972], [3.624583, -0.654003, 20.137351], [5.074871, 1.748821, 20.91759], [3.624583, 4.215545, 21.525079], [5.077413, 6.642566, 22.162834], [3.624583, 1.192479, 0.416455], [5.084244, 3.619503, 1.055117], [3.624583, 6.085546, 1.659298], [5.077947, 8.489243, 2.435751], [3.624583, 2.155325, 3.177599], [5.073081, 4.640506, 3.71202], [3.624583, 6.977698, 4.35916], [5.075624, 2.662408, 5.586233], [5.07552, 7.522461, 16.391652], [3.624583, 1.27777, 15.787336], [5.07576, 3.650834, 15.061449], [3.624583, 6.080864, 14.319174], [5.075572, -0.187137, 13.687887], [3.624583, 2.221257, 13.021509], [5.07567, 4.637068, 12.293765], [3.624583, 7.058912, 11.616358], [5.075942, 0.767565, 10.956102], [3.624583, 3.190374, 10.277862], [5.076318, 5.607128, 9.55063], [3.624583, 8.013466, 8.883231], [5.0769, 1.745459, 8.255249], [3.624583, 4.177188, 7.513264], [5.075916, 6.547558, 6.781351], [3.624583, 0.307408, 6.18369], [6.527736, 5.163755, 16.991621], [7.978381, 0.863472, 18.213151], [6.527032, 3.195074, 18.875241], [7.978381, 5.676826, 19.406739], [6.52774, -0.651811, 20.135832], [7.978381, 1.755988, 20.933152], [6.535426, 4.20502, 21.540233], [7.978381, 6.643859, 22.163651], [6.533682, 1.205847, 0.417254], [7.978381, 3.61781, 1.072032], [6.531824, 6.074029, 1.659544], [7.978381, 8.489311, 2.439415], [6.532135, 2.168502, 3.159906], [7.978381, 4.635168, 3.696808], [6.528578, 6.975441, 4.359169], [7.978381, 2.661801, 5.58047], [7.978381, 7.522869, 16.390233], [6.526843, 1.277668, 15.787492], [7.978381, 3.650632, 15.060074], [6.526663, 6.080746, 14.320844], [7.978381, -0.186734, 13.687244], [6.52697, 2.220534, 13.021328], [7.978381, 4.637223, 12.293927], [6.527108, 7.05903, 11.618078], [7.978381, 0.768668, 10.954437], [6.527777, 3.190837, 10.278352], [7.978381, 5.606461, 9.55087], [6.527434, 8.012884, 8.886174], [7.978381, 1.746158, 8.251234], [6.527552, 4.176823, 7.510072], [7.978381, 6.54778, 6.783237], [6.526848, 0.304508, 6.183919]]}, "relaxed_by_dft_angstrom": {"symbols": ["Ag", "Ag", "Ag", "Ag", "Ag", "Ag", "Ag", "Ag", "Ag", "Ag", "Ag", "Ag", "Ag", "Ag", "Ag", "Ag", "Ag", "Ag", "Ag", "Ag", "Ag", "Ag", "Ag", "Ag", "Ag", "Ag", "Ag", "Ag", "Ag", "Ag", "Ag", "Ag", "Ag", "Ag", "Ag", "Ag", "Ag", "Ag", "Ag", "Ag", "Ag", "Ag", "Ag", "Ag", "Ag", "Ag", "Ag", "Ag", "Ag", "Ag", "Ag", "Ag", "Ag", "Ag", "Ag", "Ag", "Ag", "Ag", "Ag", "Ag", "Ag", "Ag", "Ag", "Ag", "Ag", "Ag", "Ag", "Ag", "Ag", "Ag", "Ag", "Ag", "Ag", "Cr", "Ag", "Ag", "Ag", "Ag", "Ag", "Ag", "Ag", "Ag", "Ag", "Ag", "Ag", "Ag", "Ag", "Ag", "Ag", "Ag", "Ag", "Ag", "Ag", "Ag", "Ag", "Ag"], "cell": [[8.707596, 0.0, 0.0], [0.0, 8.707596, 0.0], [0.0, -0.87076, 22.539511]], "positions": [[0.721644, 5.166172, 16.9885], [2.172895, 0.860658, 18.218036], [0.721662, 3.196915, 18.859213], [2.17366, 5.68892, 19.39617], [0.720641, -0.657785, 20.131419], [2.171499, 1.754815, 20.915601], [0.716248, 4.211241, 21.527282], [2.173682, 6.639278, 22.16519], [0.718775, 1.197823, 0.411485], [2.167113, 3.617134, 1.057345], [0.718235, 6.076309, 1.662924], [2.174735, 8.494714, 2.444913], [0.719219, 2.152859, 3.17288], [2.172284, 4.637214, 3.718498], [0.721748, 6.976793, 4.356004], [2.174998, 2.662737, 5.587956], [2.173652, 7.525184, 16.404408], [0.722436, 1.281674, 15.793618], [2.173392, 3.646029, 15.071159], [0.72276, 6.084807, 14.323418], [2.173895, -0.184443, 13.694242], [0.722462, 2.22261, 13.020777], [2.173529, 4.635476, 12.300571], [0.721672, 7.059537, 11.619531], [2.173376, 0.766614, 10.955785], [0.721975, 3.191697, 10.273821], [2.17279, 5.604673, 9.553875], [0.721722, 8.010567, 8.881135], [2.17326, 1.741911, 8.252986], [0.72156, 4.181685, 7.502222], [2.172808, 6.543948, 6.777403], [0.722638, 0.304627, 6.174281], [3.624583, 5.167589, 16.985984], [5.076271, 0.860658, 18.218036], [3.624583, 3.19709, 18.856451], [5.075506, 5.68892, 19.39617], [3.624583, -0.655405, 20.132646], [5.077667, 1.754815, 20.915601], [3.624583, 4.216306, 21.515993], [5.075484, 6.639278, 22.16519], [3.624583, 1.191735, 0.409505], [5.082053, 3.617134, 1.057345], [3.624583, 6.080328, 1.660483], [5.074431, 8.494714, 2.444913], [3.624583, 2.151218, 3.177178], [5.076883, 4.637214, 3.718498], [3.624583, 6.971142, 4.355843], [5.074168, 2.662737, 5.587956], [5.075514, 7.525184, 16.404408], [3.624583, 1.282994, 15.794897], [5.075774, 3.646029, 15.071159], [3.624583, 6.085848, 14.320942], [5.075271, -0.184443, 13.694242], [3.624583, 2.222786, 13.019788], [5.075637, 4.635476, 12.300571], [3.624583, 7.059933, 11.616439], [5.07579, 0.766614, 10.955785], [3.624583, 3.191392, 10.273147], [5.076376, 5.604673, 9.553875], [3.624583, 8.010667, 8.876758], [5.075906, 1.741911, 8.252986], [3.624583, 4.182452, 7.505524], [5.076358, 6.543948, 6.777403], [3.624583, 0.304192, 6.169802], [6.527522, 5.166172, 16.9885], [7.978381, 0.860274, 18.216067], [6.527504, 3.196915, 18.859213], [7.978381, 5.685177, 19.398241], [6.528526, -0.657785, 20.131419], [7.978381, 1.758407, 20.922925], [6.532918, 4.211241, 21.527282], [7.978381, 6.640288, 22.167339], [6.530391, 1.197823, 0.411485], [7.978381, 3.614951, 1.075004], [6.530931, 6.076309, 1.662924], [7.978381, 8.496998, 2.444164], [6.529948, 2.152859, 3.17288], [7.978381, 4.636284, 3.720735], [6.527418, 6.976793, 4.356004], [7.978381, 2.660328, 5.585309], [7.978381, 7.524422, 16.401512], [6.52673, 1.281674, 15.793618], [7.978381, 3.645137, 15.072065], [6.526406, 6.084807, 14.323418], [7.978381, -0.184187, 13.693716], [6.526704, 2.22261, 13.020777], [7.978381, 4.63533, 12.302671], [6.527494, 7.059537, 11.619531], [7.978381, 0.768183, 10.955748], [6.527191, 3.191697, 10.273821], [7.978381, 5.603984, 9.554723], [6.527444, 8.010567, 8.881135], [7.978381, 1.742836, 8.251825], [6.527606, 4.181685, 7.502222], [7.978381, 6.544725, 6.778068], [6.526528, 0.304627, 6.174281]]}}, {"cell": "Σ9(221) tilt boundary with one Cr", "site": "in place of one Ag, 0.0 Å from site 4, with like sites only 2.90 Å apart, 11 neighbours at 2.85–2.95 Å and the next at 3.57, +4.0 µB", "energy_from_the_grain_eV": 0.044, "dft_version": "0.2.0", "k_mesh": [4, 4, 2], "energy_eV": -725751.9974345184, "stress_GPa": [[0.949, -0.0, -0.0], [-0.0, -0.1799, 0.0244], [-0.0, 0.0244, -0.0141]], "total_site_moment_bohr_magnetons": 4.18, "start_made_by": "relaxation in the learned potential PET-OMat", "start_angstrom": {"symbols": ["Ag", "Ag", "Ag", "Ag", "Ag", "Ag", "Ag", "Ag", "Ag", "Ag", "Ag", "Ag", "Ag", "Ag", "Ag", "Ag", "Ag", "Cr", "Ag", "Ag", "Ag", "Ag", "Ag", "Ag", "Ag", "Ag", "Ag", "Ag", "Ag", "Ag", "Ag", "Ag", "Ag", "Ag", "Ag", "Ag", "Ag", "Ag", "Ag", "Ag", "Ag", "Ag", "Ag", "Ag", "Ag", "Ag", "Ag", "Ag", "Ag", "Ag", "Ag", "Ag", "Ag", "Ag", "Ag", "Ag", "Ag", "Ag", "Ag", "Ag", "Ag", "Ag", "Ag", "Ag", "Ag", "Ag", "Ag", "Ag", "Ag", "Ag", "Ag", "Ag", "Ag", "Ag", "Ag", "Ag", "Ag", "Ag", "Ag", "Ag", "Ag", "Ag", "Ag", "Ag", "Ag", "Ag", "Ag", "Ag", "Ag", "Ag", "Ag", "Ag", "Ag", "Ag", "Ag", "Ag"], "cell": [[8.707596, 0.0, 0.0], [0.0, 8.707596, 0.0], [0.0, -0.87076, 22.539511]], "positions": [[0.722051, 5.171621, 16.984018], [2.165354, 0.864162, 18.199793], [0.722051, 3.19139, 18.85008], [2.173808, 5.673659, 19.3976], [0.722051, -0.655472, 20.124809], [2.172871, 1.74882, 20.91293], [0.722051, 4.21199, 21.516027], [2.173005, 6.641077, 22.154187], [0.722051, 1.189965, 0.410902], [2.172983, 3.616427, 1.051172], [0.722051, 6.08227, 1.654987], [2.172987, 8.485812, 2.436619], [0.722051, 2.155202, 3.174487], [2.173066, 4.638613, 3.70943], [0.722051, 6.975454, 4.362406], [2.172438, 2.665314, 5.590225], [2.167118, 7.533228, 16.386684], [0.722051, 1.280678, 15.783299], [2.165471, 3.642679, 15.072231], [0.722051, 6.085285, 14.318544], [2.167105, -0.180122, 13.695605], [0.722051, 2.218636, 13.03098], [2.173106, 4.638256, 12.299932], [0.722051, 7.058619, 11.618752], [2.173873, 0.768481, 10.959015], [0.722051, 3.191259, 10.284907], [2.174296, 5.607409, 9.557064], [0.722051, 8.013341, 8.890791], [2.173395, 1.747447, 8.25988], [0.722051, 4.179164, 7.51914], [2.173717, 6.549732, 6.787854], [0.722051, 0.306227, 6.18961], [3.623803, 5.167781, 16.985034], [5.075849, 0.860855, 18.209812], [3.622864, 3.192179, 18.861954], [5.075849, 5.672585, 19.397587], [3.625759, -0.654183, 20.13016], [5.075849, 1.749815, 20.913438], [3.624362, 4.212936, 21.520674], [5.075849, 6.639347, 22.158249], [3.624447, 1.191045, 0.412566], [5.075849, 3.616327, 1.053479], [3.623619, 6.082049, 1.656712], [5.075849, 8.486524, 2.436656], [3.624096, 2.154784, 3.177225], [5.075849, 4.63929, 3.709411], [3.624712, 6.974797, 4.362483], [5.075849, 2.666634, 5.589988], [5.075849, 7.522179, 16.393341], [3.61105, 1.279596, 15.79075], [5.075849, 3.647607, 15.065834], [3.625965, 6.083634, 14.319514], [5.075849, -0.185067, 13.691338], [3.622723, 2.220792, 13.02853], [5.075849, 4.635633, 12.299232], [3.624913, 7.060016, 11.62176], [5.075849, 0.768959, 10.962251], [3.624684, 3.190755, 10.286146], [5.075849, 5.607633, 9.555657], [3.624788, 8.015063, 8.890126], [5.075849, 1.747299, 8.259503], [3.624759, 4.178226, 7.518522], [5.075849, 6.550905, 6.787783], [3.624363, 0.307553, 6.187366], [6.527895, 5.167781, 16.985034], [7.986345, 0.864162, 18.199793], [6.528834, 3.192179, 18.861954], [7.97789, 5.673659, 19.3976], [6.525939, -0.654183, 20.13016], [7.978827, 1.74882, 20.91293], [6.527336, 4.212936, 21.520674], [7.978693, 6.641077, 22.154187], [6.527252, 1.191045, 0.412566], [7.978715, 3.616427, 1.051172], [6.528079, 6.082049, 1.656712], [7.978711, 8.485812, 2.436619], [6.527602, 2.154784, 3.177225], [7.978632, 4.638613, 3.70943], [6.526986, 6.974797, 4.362483], [7.97926, 2.665314, 5.590225], [7.98458, 7.533228, 16.386684], [6.540648, 1.279596, 15.79075], [7.986227, 3.642679, 15.072231], [6.525733, 6.083634, 14.319514], [7.984593, -0.180122, 13.695605], [6.528975, 2.220792, 13.02853], [7.978592, 4.638256, 12.299932], [6.526785, 7.060016, 11.62176], [7.977825, 0.768481, 10.959015], [6.527015, 3.190755, 10.286146], [7.977402, 5.607409, 9.557064], [6.52691, 8.015063, 8.890126], [7.978303, 1.747447, 8.25988], [6.526939, 4.178226, 7.518522], [7.977981, 6.549732, 6.787854], [6.527335, 0.307553, 6.187366]]}, "relaxed_by_dft_angstrom": {"symbols": ["Ag", "Ag", "Ag", "Ag", "Ag", "Ag", "Ag", "Ag", "Ag", "Ag", "Ag", "Ag", "Ag", "Ag", "Ag", "Ag", "Ag", "Cr", "Ag", "Ag", "Ag", "Ag", "Ag", "Ag", "Ag", "Ag", "Ag", "Ag", "Ag", "Ag", "Ag", "Ag", "Ag", "Ag", "Ag", "Ag", "Ag", "Ag", "Ag", "Ag", "Ag", "Ag", "Ag", "Ag", "Ag", "Ag", "Ag", "Ag", "Ag", "Ag", "Ag", "Ag", "Ag", "Ag", "Ag", "Ag", "Ag", "Ag", "Ag", "Ag", "Ag", "Ag", "Ag", "Ag", "Ag", "Ag", "Ag", "Ag", "Ag", "Ag", "Ag", "Ag", "Ag", "Ag", "Ag", "Ag", "Ag", "Ag", "Ag", "Ag", "Ag", "Ag", "Ag", "Ag", "Ag", "Ag", "Ag", "Ag", "Ag", "Ag", "Ag", "Ag", "Ag", "Ag", "Ag", "Ag"], "cell": [[8.707596, 0.0, 0.0], [0.0, 8.707596, 0.0], [0.0, -0.87076, 22.539511]], "positions": [[0.722051, 5.161872, 16.981491], [2.17207, 0.850218, 18.218756], [0.722051, 3.185076, 18.841597], [2.172758, 5.682062, 19.39418], [0.722051, -0.662207, 20.134379], [2.173893, 1.752494, 20.913698], [0.722051, 4.215249, 21.510353], [2.173455, 6.638815, 22.166123], [0.722051, 1.190445, 0.409681], [2.172545, 3.615982, 1.057418], [0.722051, 6.077816, 1.661076], [2.17343, 8.490267, 2.445415], [0.722051, 2.145978, 3.177882], [2.173087, 4.635258, 3.721929], [0.722051, 6.971018, 4.358491], [2.173134, 2.660831, 5.588733], [2.166998, 7.530273, 16.398987], [0.722051, 1.307848, 15.803988], [2.173101, 3.654041, 15.062887], [0.722051, 6.094026, 14.320319], [2.16722, -0.174383, 13.702156], [0.722051, 2.225552, 13.024424], [2.172703, 4.641938, 12.29838], [0.722051, 7.064445, 11.61707], [2.173595, 0.768908, 10.957511], [0.722051, 3.193728, 10.272662], [2.173735, 5.605541, 9.553163], [0.722051, 8.01242, 8.880797], [2.173238, 1.743274, 8.254249], [0.722051, 4.183185, 7.502568], [2.173921, 6.545623, 6.780452], [0.722051, 0.303667, 6.173879], [3.624653, 5.166559, 16.98437], [5.075849, 0.857114, 18.218235], [3.623138, 3.191981, 18.85086], [5.075849, 5.682872, 19.39354], [3.627184, -0.662786, 20.135315], [5.075849, 1.752981, 20.911788], [3.624166, 4.215628, 21.514939], [5.075849, 6.636446, 22.169631], [3.625083, 1.190525, 0.410101], [5.075849, 3.615289, 1.057467], [3.623559, 6.076854, 1.663023], [5.075849, 8.490098, 2.445568], [3.624377, 2.146581, 3.17834], [5.075849, 4.635621, 3.721514], [3.624601, 6.972041, 4.358449], [5.075849, 2.661119, 5.588242], [5.075849, 7.525887, 16.403741], [3.61412, 1.287316, 15.800513], [5.075849, 3.645286, 15.073443], [3.62761, 6.093545, 14.319891], [5.075849, -0.177798, 13.696889], [3.622481, 2.22389, 13.025651], [5.075849, 4.634486, 12.304419], [3.62538, 7.061668, 11.619096], [5.075849, 0.768886, 10.96064], [3.624039, 3.191901, 10.277723], [5.075849, 5.603716, 9.55532], [3.625317, 8.012016, 8.882178], [5.075849, 1.743381, 8.255606], [3.6248, 4.181113, 7.505257], [5.075849, 6.54465, 6.780778], [3.624907, 0.304043, 6.174914], [6.527045, 5.166559, 16.98437], [7.979629, 0.850218, 18.218756], [6.52856, 3.191981, 18.85086], [7.97894, 5.682062, 19.39418], [6.524514, -0.662786, 20.135315], [7.977806, 1.752494, 20.913698], [6.527532, 4.215628, 21.514939], [7.978243, 6.638815, 22.166123], [6.526615, 1.190525, 0.410101], [7.979153, 3.615982, 1.057418], [6.528139, 6.076854, 1.663023], [7.978269, 8.490267, 2.445415], [6.527321, 2.146581, 3.17834], [7.978611, 4.635258, 3.721929], [6.527097, 6.972041, 4.358449], [7.978564, 2.660831, 5.588733], [7.9847, 7.530273, 16.398987], [6.537578, 1.287316, 15.800513], [7.978597, 3.654041, 15.062887], [6.524088, 6.093545, 14.319891], [7.984478, -0.174383, 13.702156], [6.529217, 2.22389, 13.025651], [7.978995, 4.641938, 12.29838], [6.526318, 7.061668, 11.619096], [7.978103, 0.768908, 10.957511], [6.527659, 3.191901, 10.277723], [7.977963, 5.605541, 9.553163], [6.526381, 8.012016, 8.882178], [7.97846, 1.743274, 8.254249], [6.526898, 4.181113, 7.505257], [7.977777, 6.545623, 6.780452], [6.526791, 0.304043, 6.174914]]}}, {"cell": "Σ9(221) tilt boundary with one Cr", "site": "in place of one Ag, 0.0 Å from site 7, with like sites only 2.90 Å apart, 11 neighbours at 2.84–2.94 Å and the next at 4.04, +4.0 µB", "energy_from_the_grain_eV": 0.047, "dft_version": "0.2.0", "k_mesh": [4, 4, 2], "energy_eV": -725751.9941999959, "stress_GPa": [[0.942, -0.0, -0.0], [-0.0, -0.1863, 0.0028], [-0.0, 0.0028, 0.0178]], "total_site_moment_bohr_magnetons": 4.16, "start_made_by": "relaxation in the learned potential PET-OMat", "start_angstrom": {"symbols": ["Ag", "Ag", "Ag", "Ag", "Ag", "Ag", "Ag", "Ag", "Ag", "Ag", "Ag", "Ag", "Ag", "Ag", "Ag", "Ag", "Ag", "Ag", "Ag", "Ag", "Ag", "Ag", "Ag", "Ag", "Ag", "Ag", "Ag", "Ag", "Ag", "Cr", "Ag", "Ag", "Ag", "Ag", "Ag", "Ag", "Ag", "Ag", "Ag", "Ag", "Ag", "Ag", "Ag", "Ag", "Ag", "Ag", "Ag", "Ag", "Ag", "Ag", "Ag", "Ag", "Ag", "Ag", "Ag", "Ag", "Ag", "Ag", "Ag", "Ag", "Ag", "Ag", "Ag", "Ag", "Ag", "Ag", "Ag", "Ag", "Ag", "Ag", "Ag", "Ag", "Ag", "Ag", "Ag", "Ag", "Ag", "Ag", "Ag", "Ag", "Ag", "Ag", "Ag", "Ag", "Ag", "Ag", "Ag", "Ag", "Ag", "Ag", "Ag", "Ag", "Ag", "Ag", "Ag", "Ag"], "cell": [[8.707596, 0.0, 0.0], [0.0, 8.707596, 0.0], [0.0, -0.87076, 22.539511]], "positions": [[0.722051, 5.164681, 16.984992], [2.172774, 0.860841, 18.210724], [0.722051, 3.194765, 18.871096], [2.172726, 5.675536, 19.401347], [0.722051, -0.653171, 20.136376], [2.173082, 1.749879, 20.920612], [0.722051, 4.214588, 21.529278], [2.172568, 6.642691, 22.1632], [0.722051, 1.192982, 0.421625], [2.174025, 3.618213, 1.061658], [0.722051, 6.08301, 1.666583], [2.172702, 8.488632, 2.447598], [0.722051, 2.157302, 3.182736], [2.172581, 4.639043, 3.725645], [0.722051, 6.974231, 4.368582], [2.165568, 2.667128, 5.59842], [2.17304, 7.523988, 16.386572], [0.722051, 1.279773, 15.784163], [2.173178, 3.651857, 15.05557], [0.722051, 6.082658, 14.314368], [2.173476, -0.183805, 13.683494], [0.722051, 2.224676, 13.013743], [2.172804, 4.638496, 12.289177], [0.722051, 7.06122, 11.614549], [2.172718, 0.769544, 10.953134], [0.722051, 3.199244, 10.258752], [2.168037, 5.60392, 9.541981], [0.722051, 8.010725, 8.884922], [2.170375, 1.749345, 8.25532], [0.722051, 4.164942, 7.515127], [2.167364, 6.533803, 6.785897], [0.722051, 0.303969, 6.189416], [3.623788, 5.165493, 16.986504], [5.075849, 0.86108, 18.210082], [3.624437, 3.194025, 18.869828], [5.075849, 5.675328, 19.401219], [3.624668, -0.653845, 20.134699], [5.075849, 1.748773, 20.918928], [3.623799, 4.215808, 21.526479], [5.075849, 6.641527, 22.162901], [3.624037, 1.191058, 0.418694], [5.075849, 3.618109, 1.054712], [3.622133, 6.082156, 1.663102], [5.075849, 8.485468, 2.441451], [3.626444, 2.154854, 3.181087], [5.075849, 4.640015, 3.709916], [3.625609, 6.97485, 4.36564], [5.075849, 2.671188, 5.59212], [5.075849, 7.522831, 16.388099], [3.624319, 1.279338, 15.785305], [5.075849, 3.651408, 15.058413], [3.624081, 6.082619, 14.31568], [5.075849, -0.184425, 13.687411], [3.624518, 2.223008, 13.01762], [5.075849, 4.63944, 12.291197], [3.625358, 7.061099, 11.61479], [5.075849, 0.769941, 10.953807], [3.624625, 3.192979, 10.276634], [5.075849, 5.605658, 9.550265], [3.625357, 8.012434, 8.884738], [5.075849, 1.746663, 8.256622], [3.609991, 4.178602, 7.511757], [5.075849, 6.546463, 6.785614], [3.626296, 0.307969, 6.185958], [6.52791, 5.165493, 16.986504], [7.978924, 0.860841, 18.210724], [6.527262, 3.194025, 18.869828], [7.978972, 5.675536, 19.401347], [6.52703, -0.653845, 20.134699], [7.978616, 1.749879, 20.920612], [6.527899, 4.215808, 21.526479], [7.97913, 6.642691, 22.1632], [6.527662, 1.191058, 0.418694], [7.977673, 3.618213, 1.061658], [6.529565, 6.082156, 1.663102], [7.978996, 8.488632, 2.447598], [6.525255, 2.154854, 3.181087], [7.979117, 4.639043, 3.725645], [6.526089, 6.97485, 4.36564], [7.98613, 2.667128, 5.59842], [7.978658, 7.523988, 16.386572], [6.52738, 1.279338, 15.785305], [7.97852, 3.651857, 15.05557], [6.527617, 6.082619, 14.31568], [7.978222, -0.183805, 13.683494], [6.52718, 2.223008, 13.01762], [7.978894, 4.638496, 12.289177], [6.52634, 7.061099, 11.61479], [7.97898, 0.769544, 10.953134], [6.527074, 3.192979, 10.276634], [7.983661, 5.60392, 9.541981], [6.526341, 8.012434, 8.884738], [7.981323, 1.749345, 8.25532], [6.541707, 4.178602, 7.511757], [7.984334, 6.533803, 6.785897], [6.525402, 0.307969, 6.185958]]}, "relaxed_by_dft_angstrom": {"symbols": ["Ag", "Ag", "Ag", "Ag", "Ag", "Ag", "Ag", "Ag", "Ag", "Ag", "Ag", "Ag", "Ag", "Ag", "Ag", "Ag", "Ag", "Ag", "Ag", "Ag", "Ag", "Ag", "Ag", "Ag", "Ag", "Ag", "Ag", "Ag", "Ag", "Cr", "Ag", "Ag", "Ag", "Ag", "Ag", "Ag", "Ag", "Ag", "Ag", "Ag", "Ag", "Ag", "Ag", "Ag", "Ag", "Ag", "Ag", "Ag", "Ag", "Ag", "Ag", "Ag", "Ag", "Ag", "Ag", "Ag", "Ag", "Ag", "Ag", "Ag", "Ag", "Ag", "Ag", "Ag", "Ag", "Ag", "Ag", "Ag", "Ag", "Ag", "Ag", "Ag", "Ag", "Ag", "Ag", "Ag", "Ag", "Ag", "Ag", "Ag", "Ag", "Ag", "Ag", "Ag", "Ag", "Ag", "Ag", "Ag", "Ag", "Ag", "Ag", "Ag", "Ag", "Ag", "Ag", "Ag"], "cell": [[8.707596, 0.0, 0.0], [0.0, 8.707596, 0.0], [0.0, -0.87076, 22.539511]], "positions": [[0.722051, 5.168056, 16.986694], [2.172989, 0.860462, 18.217727], [0.722051, 3.197371, 18.857419], [2.17289, 5.686644, 19.397599], [0.722051, -0.657356, 20.132313], [2.173339, 1.754624, 20.915153], [0.722051, 4.217957, 21.521278], [2.172409, 6.641501, 22.168835], [0.722051, 1.191878, 0.412881], [2.173477, 3.61754, 1.062652], [0.722051, 6.078147, 1.670239], [2.172228, 8.491188, 2.452256], [0.722051, 2.148217, 3.177086], [2.172352, 4.634254, 3.735852], [0.722051, 6.968436, 4.368602], [2.172251, 2.649367, 5.586131], [2.173403, 7.526128, 16.402543], [0.722051, 1.282981, 15.793814], [2.172944, 3.646452, 15.070517], [0.722051, 6.086332, 14.321295], [2.173233, -0.182353, 13.693559], [0.722051, 2.225664, 13.017397], [2.172979, 4.636718, 12.299134], [0.722051, 7.059311, 11.617909], [2.171715, 0.769532, 10.955919], [0.722051, 3.201201, 10.257304], [2.169611, 5.600848, 9.545961], [0.722051, 8.009936, 8.883517], [2.170646, 1.746516, 8.251933], [0.722051, 4.178146, 7.483982], [2.173324, 6.548244, 6.78812], [0.722051, 0.302148, 6.17883], [3.624151, 5.16783, 16.986514], [5.075849, 0.859998, 18.21624], [3.624813, 3.196565, 18.855716], [5.075849, 5.686566, 19.39611], [3.624566, -0.658699, 20.13109], [5.075849, 1.752974, 20.912428], [3.623956, 4.218401, 21.518116], [5.075849, 6.639609, 22.167575], [3.623947, 1.190211, 0.409471], [5.075849, 3.617565, 1.05384], [3.621772, 6.078252, 1.665767], [5.075849, 8.488102, 2.444512], [3.628026, 2.147944, 3.172011], [5.075849, 4.638704, 3.717202], [3.624417, 6.972673, 4.361806], [5.075849, 2.66655, 5.585404], [5.075849, 7.525341, 16.403073], [3.624367, 1.284186, 15.79411], [5.075849, 3.647147, 15.069243], [3.624455, 6.08626, 14.321097], [5.075849, -0.180741, 13.695982], [3.623887, 2.225173, 13.018099], [5.075849, 4.637386, 12.297881], [3.625553, 7.062393, 11.619174], [5.075849, 0.771742, 10.956153], [3.622752, 3.194118, 10.269773], [5.075849, 5.601612, 9.552575], [3.627003, 8.011576, 8.884714], [5.075849, 1.74588, 8.25244], [3.613816, 4.18142, 7.497922], [5.075849, 6.54072, 6.782476], [3.630419, 0.304335, 6.177279], [6.527547, 5.16783, 16.986514], [7.978709, 0.860462, 18.217727], [6.526885, 3.196565, 18.855716], [7.978808, 5.686644, 19.397599], [6.527132, -0.658699, 20.13109], [7.97836, 1.754624, 20.915153], [6.527743, 4.218401, 21.518116], [7.979289, 6.641501, 22.168835], [6.527751, 1.190211, 0.409471], [7.978221, 3.61754, 1.062652], [6.529926, 6.078252, 1.665767], [7.97947, 8.491188, 2.452256], [6.523672, 2.147944, 3.172011], [7.979346, 4.634254, 3.735852], [6.527281, 6.972673, 4.361806], [7.979447, 2.649367, 5.586131], [7.978296, 7.526128, 16.402543], [6.527331, 1.284186, 15.79411], [7.978754, 3.646452, 15.070517], [6.527243, 6.08626, 14.321097], [7.978465, -0.182353, 13.693559], [6.527811, 2.225173, 13.018099], [7.978719, 4.636718, 12.299134], [6.526145, 7.062393, 11.619174], [7.979983, 0.769532, 10.955919], [6.528946, 3.194118, 10.269773], [7.982087, 5.600848, 9.545961], [6.524695, 8.011576, 8.884714], [7.981052, 1.746516, 8.251933], [6.537882, 4.18142, 7.497922], [7.978374, 6.548244, 6.78812], [6.521279, 0.304335, 6.177279]]}}, {"cell": "clean Σ5(100) twist boundary", "dft_version": "0.2.0", "k_mesh": [4, 4, 2], "energy_eV": -760389.0121489483, "stress_GPa": [[1.06, -0.0286, 0.0035], [-0.0286, 1.1029, 0.0017], [0.0035, 0.0017, 0.3469]], "total_site_moment_bohr_magnetons": 0.0, "start_made_by": "relaxation in the learned potential PET-OMat", "start_angstrom": {"symbols": ["Ag", "Ag", "Ag", "Ag", "Ag", "Ag", "Ag", "Ag", "Ag", "Ag", "Ag", "Ag", "Ag", "Ag", "Ag", "Ag", "Ag", "Ag", "Ag", "Ag", "Ag", "Ag", "Ag", "Ag", "Ag", "Ag", "Ag", "Ag", "Ag", "Ag", "Ag", "Ag", "Ag", "Ag", "Ag", "Ag", "Ag", "Ag", "Ag", "Ag", "Ag", "Ag", "Ag", "Ag", "Ag", "Ag", "Ag", "Ag", "Ag", "Ag", "Ag", "Ag", "Ag", "Ag", "Ag", "Ag", "Ag", "Ag", "Ag", "Ag", "Ag", "Ag", "Ag", "Ag", "Ag", "Ag", "Ag", "Ag", "Ag", "Ag", "Ag", "Ag", "Ag", "Ag", "Ag", "Ag", "Ag", "Ag", "Ag", "Ag", "Ag", "Ag", "Ag", "Ag", "Ag", "Ag", "Ag", "Ag", "Ag", "Ag", "Ag", "Ag", "Ag", "Ag", "Ag", "Ag", "Ag", "Ag", "Ag", "Ag"], "cell": [[8.707596, -2.902532, 0.0], [2.902532, 8.707596, 0.0], [2.322026, 1.161013, 21.199068]], "positions": [[11.021211, 4.079211, 16.88076], [5.206446, 4.1582, 17.155065], [5.296016, 6.994522, 17.153913], [2.237293, 1.16633, 17.154943], [11.03289, 1.100667, 17.155405], [12.455213, 5.500447, 19.139728], [6.668747, 5.534104, 19.210138], [9.589259, 2.657854, 19.149111], [3.795747, 2.606174, 19.139265], [3.732892, 5.552141, 19.139755], [-0.008127, 0.016319, 0.010571], [8.709951, 0.014754, 0.010355], [8.705249, 2.922838, 0.026208], [5.210651, 4.075877, 21.194002], [2.883923, 5.822948, 0.010787], [1.460686, 1.498269, 2.080482], [10.183007, 1.446574, 2.080454], [10.120153, 4.392542, 2.080945], [4.32664, 4.340861, 2.071099], [7.247153, 1.464612, 2.010072], [2.894688, 2.919504, 4.33945], [2.883009, 5.898048, 4.064805], [11.678606, 5.832385, 4.065267], [8.619883, 0.004194, 4.066297], [8.709453, 2.840515, 4.065145], [4.288993, 7.327638, 14.664679], [9.570921, -0.274099, 14.938984], [9.044216, 3.734495, 14.664339], [11.366513, 2.102775, 14.664801], [4.868726, 3.152712, 14.665831], [9.279566, 1.719918, 12.680479], [2.859581, 2.92118, 12.670633], [11.018485, 4.080808, 12.609606], [4.670999, 5.236505, 12.680016], [12.765568, 6.440314, 12.679989], [11.311748, 2.048092, 10.610105], [4.931215, 3.218429, 10.609889], [4.352328, 7.274881, 10.625742], [9.563571, -0.276166, 10.594468], [8.984685, 3.780286, 10.610321], [4.636334, 5.278797, 8.539731], [1.150331, 0.558401, 8.540221], [9.2449, 1.762211, 8.540194], [2.897414, 2.917907, 8.610604], [11.056318, 4.077535, 8.549577], [9.626907, -0.328923, 6.555531], [9.047174, 3.846004, 6.554378], [2.549387, 4.89594, 6.555409], [4.871683, 3.26422, 6.555871], [4.344979, 7.272814, 6.281226], [5.216147, 1.176679, 16.88076], [11.01151, 7.060732, 17.155065], [8.198548, 1.189458, 17.153913], [8.042357, 4.068862, 17.154943], [8.130358, 6.905731, 17.155405], [6.650149, 2.597915, 19.139728], [9.571279, -0.27096, 19.210138], [6.686728, 8.462918, 19.149111], [9.600811, 5.508705, 19.139265], [6.635424, -0.252923, 19.139755], [5.796937, 2.918851, 0.010571], [5.807419, 5.819818, 0.010355], [2.900185, 0.020306, 0.026208], [11.015715, 6.978409, 21.194002], [5.786455, 0.017884, 0.010787], [7.26575, 4.400801, 2.080482], [7.280476, 7.251638, 2.080454], [4.315089, 1.49001, 2.080945], [7.229172, -1.464203, 2.071099], [4.344621, 7.269675, 2.010072], [8.699752, 5.822036, 4.33945], [5.785541, 0.092984, 4.064805], [5.873543, 2.929853, 4.065267], [5.717351, 5.809258, 4.066297], [2.904389, -0.062016, 4.065145], [7.191525, 1.522574, 14.664679], [6.668389, 5.530965, 14.938984], [3.239152, 0.831964, 14.664339], [8.463981, 7.907839, 14.664801], [10.673789, 6.055243, 14.665831], [6.377034, 7.524982, 12.680479], [8.664645, 5.823712, 12.670633], [5.213421, 1.178276, 12.609606], [7.573531, -0.568559, 12.680016], [6.960504, 3.537782, 12.679989], [5.506684, -0.85444, 10.610105], [10.736278, 6.120961, 10.609889], [7.25486, 1.469817, 10.625742], [6.661039, 5.528898, 10.594468], [3.179621, 0.877754, 10.610321], [7.538866, -0.526266, 8.539731], [6.955395, 3.460933, 8.540221], [6.342368, 7.567275, 8.540194], [8.702478, 5.820439, 8.610604], [5.251254, 1.175003, 8.549577], [6.724375, 5.476141, 6.555531], [3.24211, 0.943472, 6.554378], [5.451919, -0.909124, 6.555409], [10.676747, 6.166752, 6.555871], [7.247511, 1.46775, 6.281226]]}, "relaxed_by_dft_angstrom": {"symbols": ["Ag", "Ag", "Ag", "Ag", "Ag", "Ag", "Ag", "Ag", "Ag", "Ag", "Ag", "Ag", "Ag", "Ag", "Ag", "Ag", "Ag", "Ag", "Ag", "Ag", "Ag", "Ag", "Ag", "Ag", "Ag", "Ag", "Ag", "Ag", "Ag", "Ag", "Ag", "Ag", "Ag", "Ag", "Ag", "Ag", "Ag", "Ag", "Ag", "Ag", "Ag", "Ag", "Ag", "Ag", "Ag", "Ag", "Ag", "Ag", "Ag", "Ag", "Ag", "Ag", "Ag", "Ag", "Ag", "Ag", "Ag", "Ag", "Ag", "Ag", "Ag", "Ag", "Ag", "Ag", "Ag", "Ag", "Ag", "Ag", "Ag", "Ag", "Ag", "Ag", "Ag", "Ag", "Ag", "Ag", "Ag", "Ag", "Ag", "Ag", "Ag", "Ag", "Ag", "Ag", "Ag", "Ag", "Ag", "Ag", "Ag", "Ag", "Ag", "Ag", "Ag", "Ag", "Ag", "Ag", "Ag", "Ag", "Ag", "Ag"], "cell": [[8.707596, -2.902532, 0.0], [2.902532, 8.707596, 0.0], [2.322026, 1.161013, 21.199068]], "positions": [[11.021211, 4.079211, 16.88076], [5.206446, 4.1582, 17.155065], [5.296016, 6.994522, 17.153913], [2.237293, 1.16633, 17.154943], [11.03289, 1.100667, 17.155405], [12.455213, 5.500447, 19.139728], [6.668747, 5.534104, 19.210138], [9.58926, 2.657854, 19.149111], [3.795747, 2.606173, 19.139265], [3.732892, 5.552141, 19.139755], [-0.008127, 0.016319, 0.010571], [8.709951, 0.014754, 0.010355], [8.705249, 2.922838, 0.026208], [5.210651, 4.075877, 21.194002], [2.883923, 5.822948, 0.010787], [1.460686, 1.498269, 2.080482], [10.183007, 1.446574, 2.080455], [10.120153, 4.392542, 2.080945], [4.32664, 4.340861, 2.071099], [7.247153, 1.464611, 2.010072], [2.894688, 2.919504, 4.33945], [2.883009, 5.898048, 4.064805], [11.678607, 5.832385, 4.065267], [8.619883, 0.004194, 4.066297], [8.709453, 2.840515, 4.065145], [4.288993, 7.327638, 14.664679], [9.570921, -0.274099, 14.938984], [9.044217, 3.734495, 14.664339], [11.366513, 2.102775, 14.664801], [4.868726, 3.152711, 14.665831], [9.279566, 1.719918, 12.680479], [2.859581, 2.92118, 12.670633], [11.018485, 4.080808, 12.609606], [4.670999, 5.236505, 12.680016], [12.765568, 6.440314, 12.679989], [11.311748, 2.048092, 10.610105], [4.931215, 3.218429, 10.609889], [4.352328, 7.274881, 10.625742], [9.563571, -0.276166, 10.594468], [8.984685, 3.780286, 10.610321], [4.636334, 5.278797, 8.539731], [1.150331, 0.558401, 8.540221], [9.2449, 1.762211, 8.540194], [2.897414, 2.917907, 8.610604], [11.056318, 4.077535, 8.549577], [9.626907, -0.328923, 6.555531], [9.047174, 3.846004, 6.554379], [2.549387, 4.89594, 6.555409], [4.871683, 3.26422, 6.555871], [4.344979, 7.272814, 6.281226], [5.216147, 1.176679, 16.88076], [11.01151, 7.060732, 17.155065], [8.198548, 1.189458, 17.153913], [8.042357, 4.068862, 17.154943], [8.130358, 6.905731, 17.155405], [6.650149, 2.597915, 19.139728], [9.571279, -0.27096, 19.210138], [6.686728, 8.462918, 19.149111], [9.600811, 5.508705, 19.139265], [6.635424, -0.252923, 19.139755], [5.796937, 2.918851, 0.010571], [5.807419, 5.819818, 0.010355], [2.900185, 0.020306, 0.026208], [11.015715, 6.978409, 21.194002], [5.786455, 0.017884, 0.010787], [7.26575, 4.400801, 2.080482], [7.280475, 7.251638, 2.080455], [4.315089, 1.49001, 2.080945], [7.229172, -1.464203, 2.071099], [4.344621, 7.269675, 2.010072], [8.699752, 5.822036, 4.33945], [5.785541, 0.092984, 4.064805], [5.873543, 2.929853, 4.065267], [5.717351, 5.809258, 4.066297], [2.904389, -0.062017, 4.065145], [7.191525, 1.522574, 14.664679], [6.668389, 5.530965, 14.938984], [3.239153, 0.831963, 14.664339], [8.463981, 7.907839, 14.664801], [10.67379, 6.055243, 14.665831], [6.377034, 7.524982, 12.680479], [8.664645, 5.823712, 12.670633], [5.213421, 1.178276, 12.609606], [7.573531, -0.568559, 12.680016], [6.960504, 3.537782, 12.679989], [5.506684, -0.85444, 10.610105], [10.736279, 6.120961, 10.609889], [7.25486, 1.469817, 10.625742], [6.661039, 5.528898, 10.594468], [3.179621, 0.877754, 10.610321], [7.538866, -0.526267, 8.539731], [6.955395, 3.460933, 8.540221], [6.342368, 7.567275, 8.540194], [8.702478, 5.820439, 8.610604], [5.251254, 1.175003, 8.549577], [6.724375, 5.476141, 6.555531], [3.24211, 0.943472, 6.554379], [5.451919, -0.909124, 6.555409], [10.676747, 6.166752, 6.555871], [7.247511, 1.46775, 6.281226]]}}, {"cell": "Σ5(100) twist boundary with one Cr", "site": "in place of one Ag, 0.0 Å from site 4, 12 neighbours at 2.86–2.93 Å and the next at 4.06, +4.0 µB", "energy_from_the_grain_eV": 0.011, "dft_version": "0.2.0", "k_mesh": [4, 4, 2], "energy_eV": -756167.0785997737, "stress_GPa": [[1.1215, -0.0281, -0.0135], [-0.0281, 1.1744, 0.0001], [-0.0135, 0.0001, 0.3243]], "total_site_moment_bohr_magnetons": 4.05, "start_made_by": "relaxation in the learned potential PET-OMat", "start_angstrom": {"symbols": ["Ag", "Ag", "Ag", "Ag", "Ag", "Ag", "Ag", "Ag", "Ag", "Ag", "Ag", "Ag", "Ag", "Ag", "Ag", "Ag", "Ag", "Ag", "Ag", "Ag", "Ag", "Ag", "Ag", "Ag", "Ag", "Ag", "Ag", "Ag", "Ag", "Ag", "Ag", "Ag", "Ag", "Ag", "Ag", "Ag", "Ag", "Ag", "Ag", "Ag", "Ag", "Ag", "Ag", "Ag", "Ag", "Ag", "Ag", "Ag", "Ag", "Ag", "Ag", "Ag", "Ag", "Ag", "Ag", "Ag", "Ag", "Ag", "Ag", "Ag", "Ag", "Ag", "Ag", "Ag", "Ag", "Ag", "Ag", "Ag", "Ag", "Ag", "Ag", "Ag", "Ag", "Ag", "Ag", "Ag", "Ag", "Ag", "Ag", "Ag", "Ag", "Ag", "Ag", "Ag", "Ag", "Ag", "Ag", "Ag", "Ag", "Ag", "Ag", "Ag", "Ag", "Cr", "Ag", "Ag", "Ag", "Ag", "Ag", "Ag"], "cell": [[8.707596, -2.902532, 0.0], [2.902532, 8.707596, 0.0], [2.322026, 1.161013, 21.199068]], "positions": [[11.024565, 4.08573, 16.8822], [5.212722, 4.168506, 17.156166], [5.302287, 7.007711, 17.152707], [2.244805, 1.179648, 17.160626], [11.038704, 1.111816, 17.159731], [12.461809, 5.510909, 19.144259], [6.67259, 5.545337, 19.214293], [9.594094, 2.667843, 19.15354], [3.802039, 2.617844, 19.1449], [3.739127, 5.563477, 19.143383], [-0.003925, 0.027309, 0.016673], [8.714367, 0.025641, 0.017373], [8.710812, 2.933769, 0.032659], [5.215594, 4.085923, 21.199964], [2.889324, 5.833432, 0.017637], [1.463398, 1.509805, 2.087938], [10.189098, 1.457979, 2.087915], [10.12548, 4.403598, 2.091374], [4.331933, 4.349071, 2.079061], [7.250198, 1.474723, 2.01709], [2.896516, 2.925012, 4.351262], [2.888811, 5.906497, 4.07547], [11.681138, 5.846863, 4.077071], [8.623523, 0.018675, 4.073744], [8.714728, 2.850293, 4.073168], [4.283922, 7.320716, 14.663423], [9.571073, -0.277312, 14.939752], [9.038324, 3.73064, 14.665378], [11.355345, 2.099366, 14.661903], [4.861481, 3.153887, 14.668147], [9.273689, 1.715855, 12.678506], [2.855508, 2.917109, 12.668421], [11.011686, 4.078148, 12.608042], [4.664335, 5.235445, 12.679652], [12.764095, 6.434509, 12.680945], [11.303795, 2.045212, 10.609866], [4.928143, 3.219376, 10.610035], [4.349546, 7.271704, 10.627697], [9.559339, -0.284706, 10.594664], [8.975371, 3.786348, 10.603511], [4.627907, 5.282103, 8.54319], [1.15488, 0.547472, 8.544051], [9.235875, 1.751348, 8.543843], [2.894373, 2.91511, 8.613151], [11.036228, 4.078854, 8.558195], [9.621287, -0.340735, 6.563339], [9.029192, 3.848224, 6.574162], [2.540916, 4.89602, 6.56244], [4.87208, 3.265029, 6.566075], [4.344652, 7.272519, 6.288129], [5.221208, 1.185048, 16.88162], [11.018011, 7.068442, 17.157223], [8.205532, 1.201316, 17.152039], [8.049493, 4.082186, 17.160784], [8.136527, 6.916103, 17.159931], [6.655813, 2.607737, 19.143258], [9.575402, -0.260003, 19.214553], [6.692412, 8.473604, 19.153396], [9.60729, 5.519461, 19.14544], [6.642129, -0.242094, 19.142613], [5.801019, 2.928857, 0.017011], [5.81314, 5.829754, 0.015763], [2.904956, 0.029987, 0.03333], [11.020824, 6.989304, 21.201909], [5.79073, 0.027849, 0.016916], [7.270305, 4.410226, 2.090019], [7.284393, 7.261034, 2.090742], [4.31786, 1.498725, 2.089516], [7.232109, -1.45341, 2.081867], [4.347641, 7.279287, 2.016409], [8.7019, 5.828083, 4.352088], [5.78428, 0.101978, 4.078213], [5.876561, 2.937447, 4.075117], [5.721258, 5.816802, 4.075029], [2.902325, -0.052985, 4.071861], [7.186808, 1.518414, 14.662992], [6.66831, 5.532003, 14.938157], [3.236987, 0.826686, 14.66664], [8.459491, 7.904981, 14.662601], [10.670138, 6.0534, 14.668689], [6.374717, 7.523702, 12.679928], [8.662027, 5.821521, 12.671871], [5.211105, 1.178264, 12.610245], [7.571965, -0.573552, 12.679948], [6.955176, 3.537694, 12.681616], [5.509915, -0.864699, 10.604593], [10.724492, 6.112104, 10.602315], [7.252302, 1.467635, 10.627991], [6.665536, 5.531806, 10.589232], [3.181273, 0.874134, 10.610008], [7.530524, -0.548234, 8.547422], [6.958791, 3.475723, 8.548538], [6.358759, 7.557083, 8.547321], [8.697863, 5.81558, 8.615937], [5.256576, 1.177119, 8.553548], [6.727651, 5.485748, 6.572012], [3.246395, 0.937644, 6.564533], [5.4654, -0.919321, 6.572668], [10.668544, 6.145082, 6.576177], [7.24744, 1.467087, 6.289139]]}, "relaxed_by_dft_angstrom": {"symbols": ["Ag", "Ag", "Ag", "Ag", "Ag", "Ag", "Ag", "Ag", "Ag", "Ag", "Ag", "Ag", "Ag", "Ag", "Ag", "Ag", "Ag", "Ag", "Ag", "Ag", "Ag", "Ag", "Ag", "Ag", "Ag", "Ag", "Ag", "Ag", "Ag", "Ag", "Ag", "Ag", "Ag", "Ag", "Ag", "Ag", "Ag", "Ag", "Ag", "Ag", "Ag", "Ag", "Ag", "Ag", "Ag", "Ag", "Ag", "Ag", "Ag", "Ag", "Ag", "Ag", "Ag", "Ag", "Ag", "Ag", "Ag", "Ag", "Ag", "Ag", "Ag", "Ag", "Ag", "Ag", "Ag", "Ag", "Ag", "Ag", "Ag", "Ag", "Ag", "Ag", "Ag", "Ag", "Ag", "Ag", "Ag", "Ag", "Ag", "Ag", "Ag", "Ag", "Ag", "Ag", "Ag", "Ag", "Ag", "Ag", "Ag", "Ag", "Ag", "Ag", "Ag", "Cr", "Ag", "Ag", "Ag", "Ag", "Ag", "Ag"], "cell": [[8.707596, -2.902532, 0.0], [2.902532, 8.707596, 0.0], [2.322026, 1.161013, 21.199068]], "positions": [[11.024208, 4.086899, 16.879164], [5.211104, 4.166746, 17.157044], [5.298962, 7.009987, 17.153827], [2.245747, 1.178851, 17.162455], [11.038964, 1.115081, 17.160989], [12.459077, 5.513583, 19.145131], [6.671656, 5.544995, 19.216146], [9.594078, 2.666625, 19.156186], [3.799683, 2.616971, 19.143178], [3.740241, 5.56385, 19.14313], [-0.004686, 0.026906, 0.014787], [8.715107, 0.023334, 0.015102], [8.711518, 2.932853, 0.028327], [5.213676, 4.08627, 21.199722], [2.887813, 5.835147, 0.015601], [1.465459, 1.505317, 2.082502], [10.1867, 1.456255, 2.083976], [10.126244, 4.401631, 2.088773], [4.331451, 4.350059, 2.072055], [7.251186, 1.474286, 2.011247], [2.898059, 2.923581, 4.3516], [2.887586, 5.89968, 4.071648], [11.68061, 5.841774, 4.070383], [8.628007, 0.012398, 4.069691], [8.714244, 2.849726, 4.069506], [4.28669, 7.322955, 14.669455], [9.569972, -0.274459, 14.951125], [9.03493, 3.736486, 14.669384], [11.354967, 2.100077, 14.668014], [4.861101, 3.157725, 14.676043], [9.276052, 1.717686, 12.686921], [2.856808, 2.917271, 12.673452], [11.014764, 4.080218, 12.611744], [4.662847, 5.23619, 12.685583], [12.762077, 6.43695, 12.687671], [11.309389, 2.045761, 10.614879], [4.927829, 3.216857, 10.614086], [4.350087, 7.272967, 10.627892], [9.559026, -0.280196, 10.602076], [8.981052, 3.781912, 10.610527], [4.637314, 5.272957, 8.542581], [1.145746, 0.557725, 8.545462], [9.245664, 1.758963, 8.545789], [2.893445, 2.914253, 8.617596], [11.048437, 4.080406, 8.560271], [9.620019, -0.328819, 6.558888], [9.046374, 3.842235, 6.563775], [2.554351, 4.89742, 6.560845], [4.875635, 3.251382, 6.563174], [4.346197, 7.271483, 6.279355], [5.220312, 1.185012, 16.879863], [11.0154, 7.067035, 17.157214], [8.203064, 1.204229, 17.153347], [8.051631, 4.081661, 17.161167], [8.135407, 6.920309, 17.159992], [6.654241, 2.611024, 19.143435], [9.57357, -0.260209, 19.216822], [6.691788, 8.471602, 19.155986], [9.604807, 5.519419, 19.144251], [6.643227, -0.241525, 19.142405], [5.801092, 2.928567, 0.014954], [5.813914, 5.82796, 0.014341], [2.905704, 0.02958, 0.027434], [11.01914, 6.988839, 21.202737], [5.789404, 0.029271, 0.015181], [7.271297, 4.406663, 2.08591], [7.282631, 7.260602, 2.086425], [4.31962, 1.498379, 2.085633], [7.232735, -1.453715, 2.075314], [4.348928, 7.279197, 2.011017], [8.703271, 5.825951, 4.351219], [5.788559, 0.096958, 4.070719], [5.873484, 2.938079, 4.071416], [5.723367, 5.816151, 4.06865], [2.907996, -0.050924, 4.070153], [7.189506, 1.520201, 14.669871], [6.667616, 5.533888, 14.94791], [3.233386, 0.830393, 14.673514], [8.458322, 7.904807, 14.666698], [10.668758, 6.058703, 14.673415], [6.373591, 7.524184, 12.685902], [8.662706, 5.82102, 12.670852], [5.209236, 1.179537, 12.614087], [7.569384, -0.568299, 12.68407], [6.953293, 3.53518, 12.686401], [5.504358, -0.863017, 10.610295], [10.725992, 6.119211, 10.609677], [7.251893, 1.468714, 10.628382], [6.662545, 5.525303, 10.597451], [3.176727, 0.871583, 10.614519], [7.529809, -0.536204, 8.54564], [6.960561, 3.463885, 8.546953], [6.346781, 7.553832, 8.54655], [8.697809, 5.815981, 8.615013], [5.246967, 1.167876, 8.55736], [6.723524, 5.470956, 6.559471], [3.236115, 0.934442, 6.562136], [5.452642, -0.913781, 6.562007], [10.675891, 6.158133, 6.565254], [7.248607, 1.46614, 6.279721]]}}, {"cell": "Σ5(100) twist boundary with one Cr", "site": "in place of one Ag, 0.0 Å from site 2, 12 neighbours at 2.98–3.01 Å and the next at 4.04, +4.1 µB", "energy_from_the_grain_eV": 0.034, "dft_version": "0.2.0", "k_mesh": [4, 4, 2], "energy_eV": -756167.0554843277, "stress_GPa": [[1.0624, -0.0286, -0.005], [-0.0286, 1.1024, 0.0006], [-0.005, 0.0006, 0.3219]], "total_site_moment_bohr_magnetons": 4.2, "start_made_by": "relaxation in the learned potential PET-OMat", "start_angstrom": {"symbols": ["Ag", "Ag", "Ag", "Ag", "Ag", "Ag", "Ag", "Ag", "Ag", "Ag", "Ag", "Ag", "Ag", "Ag", "Ag", "Ag", "Ag", "Ag", "Ag", "Ag", "Ag", "Ag", "Ag", "Ag", "Ag", "Ag", "Ag", "Ag", "Ag", "Ag", "Ag", "Ag", "Ag", "Ag", "Ag", "Ag", "Ag", "Ag", "Ag", "Ag", "Ag", "Ag", "Ag", "Ag", "Ag", "Ag", "Ag", "Ag", "Ag", "Ag", "Cr", "Ag", "Ag", "Ag", "Ag", "Ag", "Ag", "Ag", "Ag", "Ag", "Ag", "Ag", "Ag", "Ag", "Ag", "Ag", "Ag", "Ag", "Ag", "Ag", "Ag", "Ag", "Ag", "Ag", "Ag", "Ag", "Ag", "Ag", "Ag", "Ag", "Ag", "Ag", "Ag", "Ag", "Ag", "Ag", "Ag", "Ag", "Ag", "Ag", "Ag", "Ag", "Ag", "Ag", "Ag", "Ag", "Ag", "Ag", "Ag", "Ag"], "cell": [[8.707596, -2.902532, 0.0], [2.902532, 8.707596, 0.0], [2.322026, 1.161013, 21.199068]], "positions": [[11.023371, 4.086335, 16.884776], [5.211006, 4.165336, 17.159043], [5.303375, 7.013724, 17.153606], [2.246098, 1.182213, 17.164046], [11.040322, 1.109833, 17.160766], [12.456228, 5.513044, 19.140535], [6.670292, 5.545443, 19.214525], [9.594594, 2.66774, 19.151878], [3.801867, 2.614997, 19.138086], [3.738036, 5.567239, 19.139923], [-0.005914, 0.026232, 0.01257], [8.712921, 0.025966, 0.011123], [8.708556, 2.933984, 0.029081], [5.212625, 4.087385, 21.196667], [2.887065, 5.834306, 0.011453], [1.462769, 1.508533, 2.080499], [10.185149, 1.45682, 2.082774], [10.123987, 4.402211, 2.083736], [4.328806, 4.351502, 2.073705], [7.247895, 1.476192, 2.012739], [2.896395, 2.925062, 4.342777], [2.88357, 5.906856, 4.071166], [11.680867, 5.84396, 4.069704], [8.62203, 0.01502, 4.068333], [8.709175, 2.850744, 4.065847], [4.28579, 7.320315, 14.666754], [9.570459, -0.274514, 14.947298], [9.041881, 3.728321, 14.6716], [11.363147, 2.098922, 14.666886], [4.866366, 3.146729, 14.680009], [9.279139, 1.715752, 12.684996], [2.858184, 2.917142, 12.678687], [11.015547, 4.07775, 12.615237], [4.670961, 5.233375, 12.685454], [12.762931, 6.437495, 12.687596], [11.312528, 2.044514, 10.61621], [4.930281, 3.213765, 10.618086], [4.351248, 7.272839, 10.63217], [9.562098, -0.280237, 10.601379], [8.983373, 3.775141, 10.616123], [4.636873, 5.274873, 8.545067], [1.149603, 0.555086, 8.546549], [9.244595, 1.756553, 8.545671], [2.896027, 2.914065, 8.616824], [11.055702, 4.072613, 8.556509], [9.625614, -0.334636, 6.558045], [9.04674, 3.841695, 6.560012], [2.549963, 4.892374, 6.55949], [4.870498, 3.257171, 6.563756], [4.345207, 7.272124, 6.2855], [5.218589, 1.183628, 16.899144], [11.010041, 7.073192, 17.155875], [8.198787, 1.200697, 17.158156], [8.044677, 4.07746, 17.161088], [8.132306, 6.92028, 17.164615], [6.649523, 2.606482, 19.136049], [9.572787, -0.259926, 19.214873], [6.693495, 8.476269, 19.146261], [9.604325, 5.517492, 19.142103], [6.63778, -0.238618, 19.136253], [5.798823, 2.929893, 0.01109], [5.810968, 5.83043, 0.011979], [2.902957, 0.031024, 0.027187], [11.018622, 6.989759, 21.196113], [5.789802, 0.030356, 0.01292], [7.267911, 4.412434, 2.082383], [7.282869, 7.263687, 2.080825], [4.317746, 1.500761, 2.082231], [7.231527, -1.453264, 2.073652], [4.346094, 7.279891, 2.011174], [8.701417, 5.829656, 4.341742], [5.785924, 0.10305, 4.071146], [5.874677, 2.942315, 4.070248], [5.719225, 5.821644, 4.068073], [2.904838, -0.051699, 4.066449], [7.186276, 1.516371, 14.675352], [6.669124, 5.530622, 14.947389], [3.239598, 0.825502, 14.679595], [8.46121, 7.907674, 14.676575], [10.671563, 6.052079, 14.672788], [6.375129, 7.52211, 12.687832], [8.662446, 5.818661, 12.678027], [5.210906, 1.175033, 12.620056], [7.572043, -0.572889, 12.687845], [6.959432, 3.534206, 12.689051], [5.505813, -0.85759, 10.619101], [10.733042, 6.117233, 10.615966], [7.253297, 1.466071, 10.634464], [6.660414, 5.525247, 10.601455], [3.179223, 0.874211, 10.618878], [7.538121, -0.53021, 8.545139], [6.955075, 3.457091, 8.546412], [6.342588, 7.562422, 8.545618], [8.700195, 5.817017, 8.616138], [5.251069, 1.169974, 8.556647], [6.7236, 5.469889, 6.55708], [3.240623, 0.939442, 6.561387], [5.451794, -0.912504, 6.559584], [10.675501, 6.160212, 6.562788], [7.248441, 1.467331, 6.285457]]}, "relaxed_by_dft_angstrom": {"symbols": ["Ag", "Ag", "Ag", "Ag", "Ag", "Ag", "Ag", "Ag", "Ag", "Ag", "Ag", "Ag", "Ag", "Ag", "Ag", "Ag", "Ag", "Ag", "Ag", "Ag", "Ag", "Ag", "Ag", "Ag", "Ag", "Ag", "Ag", "Ag", "Ag", "Ag", "Ag", "Ag", "Ag", "Ag", "Ag", "Ag", "Ag", "Ag", "Ag", "Ag", "Ag", "Ag", "Ag", "Ag", "Ag", "Ag", "Ag", "Ag", "Ag", "Ag", "Cr", "Ag", "Ag", "Ag", "Ag", "Ag", "Ag", "Ag", "Ag", "Ag", "Ag", "Ag", "Ag", "Ag", "Ag", "Ag", "Ag", "Ag", "Ag", "Ag", "Ag", "Ag", "Ag", "Ag", "Ag", "Ag", "Ag", "Ag", "Ag", "Ag", "Ag", "Ag", "Ag", "Ag", "Ag", "Ag", "Ag", "Ag", "Ag", "Ag", "Ag", "Ag", "Ag", "Ag", "Ag", "Ag", "Ag", "Ag", "Ag", "Ag"], "cell": [[8.707596, -2.902532, 0.0], [2.902532, 8.707596, 0.0], [2.322026, 1.161013, 21.199068]], "positions": [[11.023371, 4.086335, 16.884776], [5.211006, 4.165336, 17.159043], [5.303375, 7.013724, 17.153606], [2.246098, 1.182213, 17.164046], [11.040322, 1.109833, 17.160766], [12.456228, 5.513044, 19.140535], [6.670292, 5.545443, 19.214525], [9.594594, 2.66774, 19.151878], [3.801867, 2.614997, 19.138086], [3.738036, 5.567239, 19.139923], [-0.005914, 0.026232, 0.01257], [8.712921, 0.025966, 0.011123], [8.708556, 2.933984, 0.029081], [5.212625, 4.087385, 21.196667], [2.887065, 5.834306, 0.011453], [1.462769, 1.508533, 2.080499], [10.185149, 1.45682, 2.082774], [10.123987, 4.402211, 2.083736], [4.328806, 4.351502, 2.073705], [7.247895, 1.476192, 2.012739], [2.896395, 2.925062, 4.342777], [2.88357, 5.906856, 4.071166], [11.680867, 5.84396, 4.069704], [8.62203, 0.01502, 4.068333], [8.709175, 2.850744, 4.065847], [4.28579, 7.320315, 14.666754], [9.570459, -0.274514, 14.947298], [9.041881, 3.728321, 14.6716], [11.363147, 2.098922, 14.666886], [4.866366, 3.146729, 14.680009], [9.279139, 1.715752, 12.684996], [2.858184, 2.917142, 12.678687], [11.015547, 4.07775, 12.615237], [4.670961, 5.233375, 12.685454], [12.762931, 6.437495, 12.687596], [11.312528, 2.044514, 10.61621], [4.930281, 3.213765, 10.618086], [4.351248, 7.272839, 10.63217], [9.562098, -0.280237, 10.601379], [8.983373, 3.775141, 10.616123], [4.636873, 5.274873, 8.545067], [1.149603, 0.555086, 8.546549], [9.244595, 1.756553, 8.545671], [2.896027, 2.914065, 8.616824], [11.055702, 4.072613, 8.556509], [9.625614, -0.334636, 6.558045], [9.04674, 3.841695, 6.560012], [2.549963, 4.892374, 6.55949], [4.870498, 3.257171, 6.563756], [4.345207, 7.272124, 6.2855], [5.218589, 1.183628, 16.899144], [11.010041, 7.073192, 17.155875], [8.198787, 1.200697, 17.158156], [8.044677, 4.07746, 17.161088], [8.132306, 6.92028, 17.164615], [6.649523, 2.606482, 19.136049], [9.572787, -0.259926, 19.214873], [6.693495, 8.476269, 19.146261], [9.604325, 5.517492, 19.142103], [6.63778, -0.238618, 19.136253], [5.798823, 2.929893, 0.01109], [5.810968, 5.83043, 0.011979], [2.902957, 0.031024, 0.027187], [11.018622, 6.989759, 21.196113], [5.789802, 0.030356, 0.01292], [7.267911, 4.412434, 2.082383], [7.282869, 7.263687, 2.080825], [4.317746, 1.500761, 2.082231], [7.231527, -1.453264, 2.073652], [4.346094, 7.279891, 2.011174], [8.701417, 5.829656, 4.341742], [5.785924, 0.10305, 4.071146], [5.874677, 2.942315, 4.070248], [5.719225, 5.821644, 4.068073], [2.904838, -0.051699, 4.066449], [7.186276, 1.516371, 14.675352], [6.669124, 5.530622, 14.947389], [3.239598, 0.825502, 14.679595], [8.46121, 7.907674, 14.676575], [10.671563, 6.052079, 14.672788], [6.375129, 7.52211, 12.687832], [8.662446, 5.818661, 12.678027], [5.210906, 1.175033, 12.620056], [7.572043, -0.572889, 12.687845], [6.959432, 3.534206, 12.689051], [5.505813, -0.85759, 10.619101], [10.733042, 6.117233, 10.615966], [7.253297, 1.466071, 10.634464], [6.660414, 5.525247, 10.601455], [3.179223, 0.874211, 10.618878], [7.538121, -0.53021, 8.545139], [6.955075, 3.457091, 8.546412], [6.342588, 7.562422, 8.545618], [8.700195, 5.817017, 8.616138], [5.251069, 1.169974, 8.556647], [6.7236, 5.469889, 6.55708], [3.240623, 0.939442, 6.561387], [5.451794, -0.912504, 6.559584], [10.675501, 6.160212, 6.562788], [7.248441, 1.467331, 6.285457]]}}, {"cell": "Σ5(100) twist boundary with one Cr", "site": "in place of one Ag, 0.0 Å from site 1, with like sites only 2.71 Å apart, 10 neighbours at 2.69–2.99 Å and the next at 3.62, +3.9 µB", "energy_from_the_grain_eV": 0.067, "dft_version": "0.2.0", "k_mesh": [4, 4, 2], "energy_eV": -756167.0216885619, "stress_GPa": [[1.1137, -0.0167, -0.0026], [-0.0167, 1.1501, 0.0235], [-0.0026, 0.0235, 0.3436]], "total_site_moment_bohr_magnetons": 3.99, "start_made_by": "relaxation in the learned potential PET-OMat", "start_angstrom": {"symbols": ["Ag", "Ag", "Ag", "Cr", "Ag", "Ag", "Ag", "Ag", "Ag", "Ag", "Ag", "Ag", "Ag", "Ag", "Ag", "Ag", "Ag", "Ag", "Ag", "Ag", "Ag", "Ag", "Ag", "Ag", "Ag", "Ag", "Ag", "Ag", "Ag", "Ag", "Ag", "Ag", "Ag", "Ag", "Ag", "Ag", "Ag", "Ag", "Ag", "Ag", "Ag", "Ag", "Ag", "Ag", "Ag", "Ag", "Ag", "Ag", "Ag", "Ag", "Ag", "Ag", "Ag", "Ag", "Ag", "Ag", "Ag", "Ag", "Ag", "Ag", "Ag", "Ag", "Ag", "Ag", "Ag", "Ag", "Ag", "Ag", "Ag", "Ag", "Ag", "Ag", "Ag", "Ag", "Ag", "Ag", "Ag", "Ag", "Ag", "Ag", "Ag", "Ag", "Ag", "Ag", "Ag", "Ag", "Ag", "Ag", "Ag", "Ag", "Ag", "Ag", "Ag", "Ag", "Ag", "Ag", "Ag", "Ag", "Ag", "Ag"], "cell": [[8.707596, -2.902532, 0.0], [2.902532, 8.707596, 0.0], [2.322026, 1.161013, 21.199068]], "positions": [[11.03246, 4.093434, 16.883853], [5.21827, 4.162648, 17.160162], [5.306816, 7.009344, 17.156333], [2.242917, 1.174494, 17.164856], [11.045685, 1.0961, 17.157395], [12.473508, 5.510627, 19.128728], [6.678604, 5.541975, 19.213321], [9.598692, 2.663493, 19.150302], [3.796854, 2.607914, 19.12855], [3.742667, 5.559844, 19.140412], [0.000889, 0.021489, 0.005728], [8.71719, 0.020885, 0.009333], [8.714869, 2.92771, 0.026438], [5.217679, 4.083244, 21.192731], [2.893884, 5.830363, 0.009922], [1.466311, 1.504284, 2.07927], [10.190764, 1.45287, 2.080565], [10.129078, 4.398855, 2.079797], [4.335688, 4.349295, 2.071011], [7.252377, 1.47095, 2.011539], [2.897501, 2.923745, 4.341708], [2.889942, 5.903137, 4.067716], [11.682645, 5.840325, 4.06904], [8.6255, 0.011624, 4.067149], [8.716472, 2.846615, 4.067248], [4.282543, 7.335826, 14.679971], [9.584809, -0.287644, 14.964218], [9.036365, 3.736845, 14.671375], [11.35426, 2.107717, 14.672433], [4.849096, 3.148878, 14.679043], [9.271356, 1.721079, 12.68821], [2.851721, 2.919967, 12.680208], [11.012292, 4.083628, 12.621534], [4.662163, 5.238315, 12.693771], [12.759329, 6.441276, 12.692154], [11.305058, 2.048564, 10.620056], [4.923272, 3.219212, 10.619181], [4.345658, 7.274999, 10.635344], [9.557095, -0.276057, 10.603966], [8.977136, 3.78194, 10.620925], [4.630337, 5.277772, 8.546923], [1.14492, 0.557579, 8.547172], [9.240008, 1.761334, 8.547253], [2.891447, 2.918837, 8.616361], [11.050424, 4.075845, 8.558274], [9.621297, -0.330818, 6.560638], [9.039516, 3.845379, 6.562331], [2.54362, 4.896337, 6.557713], [4.867031, 3.262255, 6.560023], [4.342555, 7.27242, 6.284999], [5.201602, 1.178429, 16.886378], [11.034706, 7.065911, 17.162083], [8.212972, 1.196835, 17.151769], [8.054545, 4.077502, 17.164283], [8.139941, 6.911015, 17.159293], [6.657299, 2.602774, 19.138736], [9.582638, -0.269598, 19.205228], [6.693494, 8.474741, 19.13921], [9.612982, 5.516212, 19.142767], [6.644312, -0.244641, 19.138839], [5.804175, 2.925164, 0.009821], [5.818846, 5.827745, 0.010366], [2.906875, 0.028655, 0.025231], [11.025873, 6.98524, 21.192842], [5.792661, 0.025596, 0.010626], [7.274746, 4.406537, 2.080344], [7.288063, 7.260076, 2.080342], [4.320273, 1.498898, 2.082717], [7.236797, -1.457448, 2.070045], [4.351204, 7.277221, 2.009887], [8.703738, 5.827321, 4.341521], [5.789662, 0.100028, 4.069924], [5.879476, 2.939219, 4.068515], [5.725698, 5.818504, 4.067469], [2.908356, -0.055104, 4.066953], [7.183108, 1.522388, 14.671024], [6.661194, 5.528885, 14.949369], [3.227486, 0.825432, 14.693871], [8.450607, 7.910887, 14.667854], [10.663039, 6.064155, 14.679327], [6.368519, 7.526631, 12.687486], [8.658121, 5.825961, 12.681796], [5.205066, 1.179895, 12.616143], [7.566494, -0.565609, 12.688834], [6.948729, 3.53967, 12.692626], [5.500004, -0.853769, 10.617698], [10.730711, 6.121718, 10.621114], [7.2491, 1.471474, 10.632759], [6.654362, 5.529187, 10.604041], [3.173014, 0.878332, 10.617206], [7.533842, -0.527557, 8.546681], [6.949019, 3.461425, 8.54855], [6.337237, 7.565516, 8.54557], [8.698031, 5.821294, 8.619405], [5.246618, 1.174268, 8.554994], [6.719911, 5.474248, 6.561187], [3.236077, 0.943028, 6.560838], [5.447636, -0.910413, 6.559573], [10.673057, 6.162816, 6.561991], [7.245583, 1.468552, 6.285196]]}, "relaxed_by_dft_angstrom": {"symbols": ["Ag", "Ag", "Ag", "Cr", "Ag", "Ag", "Ag", "Ag", "Ag", "Ag", "Ag", "Ag", "Ag", "Ag", "Ag", "Ag", "Ag", "Ag", "Ag", "Ag", "Ag", "Ag", "Ag", "Ag", "Ag", "Ag", "Ag", "Ag", "Ag", "Ag", "Ag", "Ag", "Ag", "Ag", "Ag", "Ag", "Ag", "Ag", "Ag", "Ag", "Ag", "Ag", "Ag", "Ag", "Ag", "Ag", "Ag", "Ag", "Ag", "Ag", "Ag", "Ag", "Ag", "Ag", "Ag", "Ag", "Ag", "Ag", "Ag", "Ag", "Ag", "Ag", "Ag", "Ag", "Ag", "Ag", "Ag", "Ag", "Ag", "Ag", "Ag", "Ag", "Ag", "Ag", "Ag", "Ag", "Ag", "Ag", "Ag", "Ag", "Ag", "Ag", "Ag", "Ag", "Ag", "Ag", "Ag", "Ag", "Ag", "Ag", "Ag", "Ag", "Ag", "Ag", "Ag", "Ag", "Ag", "Ag", "Ag", "Ag"], "cell": [[8.707596, -2.902532, 0.0], [2.902532, 8.707596, 0.0], [2.322026, 1.161013, 21.199068]], "positions": [[11.030293, 4.102794, 16.882473], [5.21596, 4.142346, 17.163638], [5.294674, 6.985683, 17.165383], [2.240515, 1.16314, 17.139786], [11.045392, 1.109012, 17.157667], [12.465186, 5.51498, 19.130968], [6.676964, 5.536291, 19.221432], [9.599126, 2.666024, 19.158272], [3.794847, 2.601969, 19.131784], [3.742686, 5.554949, 19.147695], [-0.001249, 0.021325, 0.008491], [8.717595, 0.018197, 0.014773], [8.715191, 2.929227, 0.029154], [5.217231, 4.080599, 21.201554], [2.890939, 5.831089, 0.014726], [1.467919, 1.499444, 2.083167], [10.189079, 1.451706, 2.084372], [10.130642, 4.398945, 2.085755], [4.335025, 4.348927, 2.074734], [7.254648, 1.470313, 2.014751], [2.898188, 2.92274, 4.349778], [2.891169, 5.898027, 4.0701], [11.681671, 5.838215, 4.071981], [8.629493, 0.007697, 4.069886], [8.719991, 2.846717, 4.07213], [4.292241, 7.344219, 14.685019], [9.577873, -0.272439, 14.951357], [9.034068, 3.742157, 14.671439], [11.355689, 2.111476, 14.671075], [4.849891, 3.154329, 14.678689], [9.270833, 1.726158, 12.685431], [2.852472, 2.925076, 12.670367], [11.015968, 4.085422, 12.618268], [4.660969, 5.242758, 12.690803], [12.757174, 6.44083, 12.684957], [11.304695, 2.050353, 10.616006], [4.92249, 3.222934, 10.615152], [4.346095, 7.275601, 10.628405], [9.555841, -0.276632, 10.602732], [8.979431, 3.780569, 10.617405], [4.63014, 5.276908, 8.543018], [1.14609, 0.559441, 8.545044], [9.24171, 1.759621, 8.54527], [2.890638, 2.917814, 8.617599], [11.04979, 4.077535, 8.557568], [9.619791, -0.328923, 6.558639], [9.04162, 3.842469, 6.560761], [2.54644, 4.898869, 6.557824], [4.870672, 3.259985, 6.559194], [4.344715, 7.271883, 6.279664], [5.21608, 1.170573, 16.881612], [11.013275, 7.079677, 17.158279], [8.21535, 1.205339, 17.151311], [8.055683, 4.079488, 17.164015], [8.127069, 6.917954, 17.159817], [6.659753, 2.604568, 19.146065], [9.582879, -0.268708, 19.206611], [6.687441, 8.469261, 19.147868], [9.608354, 5.520125, 19.144151], [6.64269, -0.242814, 19.144959], [5.806159, 2.925619, 0.01876], [5.817275, 5.824208, 0.017376], [2.908221, 0.026924, 0.027568], [11.023775, 6.985776, 21.199108], [5.793351, 0.027105, 0.016274], [7.277347, 4.403187, 2.086625], [7.286558, 7.257928, 2.084058], [4.322484, 1.497244, 2.089863], [7.237232, -1.458108, 2.072124], [4.351804, 7.27733, 2.011948], [8.704498, 5.823869, 4.350811], [5.792383, 0.091754, 4.07022], [5.878638, 2.936234, 4.072964], [5.728639, 5.814076, 4.06936], [2.912555, -0.055419, 4.07158], [7.186143, 1.523512, 14.672029], [6.659561, 5.527603, 14.951667], [3.231445, 0.838971, 14.663509], [8.449568, 7.908065, 14.666536], [10.669388, 6.06996, 14.677667], [6.370522, 7.523844, 12.682433], [8.661457, 5.823816, 12.676396], [5.211232, 1.182401, 12.606793], [7.563873, -0.562218, 12.683244], [6.947859, 3.539114, 12.68941], [5.499989, -0.855144, 10.614378], [10.729663, 6.122496, 10.616781], [7.250118, 1.473786, 10.624634], [6.654142, 5.52613, 10.602872], [3.173697, 0.875814, 10.615784], [7.532654, -0.528188, 8.543164], [6.950551, 3.462681, 8.544862], [6.338326, 7.56355, 8.544805], [8.696372, 5.820345, 8.618266], [5.244326, 1.175598, 8.556754], [6.717802, 5.475611, 6.558118], [3.236939, 0.940096, 6.559721], [5.449152, -0.906689, 6.558358], [10.676501, 6.161598, 6.560251], [7.246786, 1.467286, 6.279613]]}}, {"cell": "Σ5(100) twist boundary with one Cr", "site": "interstitial, with the grains slid, 11 neighbours at 2.61–3.29 Å and the next at 3.98, +3.8 µB", "energy_from_the_grain_eV": 0.628, "dft_version": "0.2.0", "k_mesh": [4, 4, 2], "energy_eV": -763770.3703452407, "stress_GPa": [[-0.2833, -0.0574, -0.0984], [-0.0574, 0.016, -0.0031], [-0.0984, -0.0031, -0.4267]], "total_site_moment_bohr_magnetons": 3.93, "start_made_by": "relaxation in the learned potential PET-OMat", "start_angstrom": {"symbols": ["Ag", "Ag", "Ag", "Ag", "Ag", "Ag", "Ag", "Ag", "Ag", "Ag", "Ag", "Ag", "Ag", "Ag", "Ag", "Ag", "Ag", "Ag", "Ag", "Ag", "Ag", "Ag", "Ag", "Ag", "Ag", "Ag", "Ag", "Ag", "Ag", "Ag", "Ag", "Ag", "Ag", "Ag", "Ag", "Ag", "Ag", "Ag", "Ag", "Ag", "Ag", "Ag", "Ag", "Ag", "Ag", "Ag", "Ag", "Ag", "Ag", "Ag", "Ag", "Ag", "Ag", "Ag", "Ag", "Ag", "Ag", "Ag", "Ag", "Ag", "Ag", "Ag", "Ag", "Ag", "Ag", "Ag", "Ag", "Ag", "Ag", "Ag", "Ag", "Ag", "Ag", "Ag", "Ag", "Ag", "Ag", "Ag", "Ag", "Ag", "Ag", "Ag", "Ag", "Ag", "Ag", "Ag", "Ag", "Ag", "Ag", "Ag", "Ag", "Ag", "Ag", "Ag", "Ag", "Ag", "Ag", "Ag", "Ag", "Ag", "Cr"], "cell": [[8.707596, -2.902532, 0.0], [2.902532, 8.707596, 0.0], [2.322026, 1.161013, 21.199068]], "positions": [[11.008889, 3.80041, 16.835585], [5.524689, 4.212123, 17.200382], [5.284266, 7.015153, 17.078637], [3.011903, 1.180641, 17.332063], [11.473361, 1.016957, 17.135197], [12.81504, 5.595898, 19.217241], [6.878722, 5.648405, 19.300333], [9.863787, 2.748105, 19.177938], [4.148861, 2.748501, 19.299473], [3.982189, 5.6372, 19.187272], [0.223349, 0.192205, 0.050169], [8.957107, 0.129166, 0.018733], [8.956679, 3.060833, 0.022672], [5.510965, 4.192827, 21.284382], [3.131663, 5.91621, 0.121603], [1.712656, 1.595804, 2.106084], [10.434825, 1.559211, 2.078884], [10.405946, 4.531828, 2.124675], [4.631948, 4.441483, 2.126043], [7.502726, 1.59429, 2.048239], [3.074647, 2.972458, 4.267204], [3.169091, 5.949415, 4.073113], [11.964672, 5.993777, 4.229599], [8.898827, 0.183658, 4.063162], [9.032714, 2.958634, 4.070468], [4.038128, 7.116447, 14.615805], [9.446074, -0.362312, 14.716009], [8.726813, 3.596468, 14.601343], [11.035722, 1.958711, 14.605319], [4.578223, 3.013556, 14.837405], [9.019704, 1.600112, 12.588261], [2.659836, 2.775805, 12.640057], [10.749645, 3.961796, 12.589256], [4.408112, 5.071322, 12.682205], [12.484202, 6.282298, 12.655611], [11.067504, 1.913929, 10.601343], [4.671905, 3.07088, 10.586332], [4.093687, 7.125655, 10.615464], [9.30998, -0.422458, 10.587185], [8.718969, 3.653384, 10.586091], [4.351887, 5.131049, 8.513075], [0.89595, 0.414439, 8.582634], [9.023555, 1.619275, 8.551823], [2.647651, 2.8089, 8.589231], [10.796778, 3.921436, 8.535305], [9.345186, -0.500395, 6.603396], [8.734849, 3.742376, 6.605555], [2.246769, 4.779311, 6.414899], [4.661883, 3.074213, 6.561107], [4.193895, 7.161922, 6.377211], [5.700921, 1.408478, 17.071903], [10.393452, 8.028958, 16.596679], [8.776321, 1.726453, 16.809397], [8.283933, 4.46107, 17.152497], [7.973975, 7.192564, 17.292595], [7.035899, 2.74918, 19.17713], [9.717542, -0.260529, 18.936585], [6.96452, 8.544481, 19.452688], [10.008202, 5.754551, 18.944565], [6.891989, -0.110393, 19.239218], [6.104868, 3.035473, 0.014748], [6.124191, 5.876732, 0.077643], [3.235201, 0.161556, 0.12758], [11.311076, 7.091714, 21.187864], [6.118507, 0.107977, 0.016095], [7.541668, 4.475096, 2.116066], [7.58526, 7.35495, 2.067011], [4.644226, 1.625314, 2.141486], [7.519683, -1.350498, 2.127713], [4.590719, 7.410974, 2.03893], [8.882485, 5.869984, 4.280246], [6.071003, 0.142362, 4.093846], [6.167116, 3.095803, 4.23883], [6.002946, 5.99722, 4.040648], [3.22471, 0.060845, 4.03821], [6.999685, 1.351603, 14.607881], [6.47696, 5.443853, 14.85242], [2.89216, 0.656707, 14.671642], [8.155663, 7.794175, 14.640262], [10.32059, 5.903587, 14.712001], [6.113528, 7.395066, 12.642554], [8.392937, 5.679939, 12.631613], [4.940722, 1.064078, 12.641031], [7.294761, -0.726257, 12.652255], [6.657191, 3.384662, 12.672676], [5.24291, -0.98284, 10.610409], [10.467467, 5.981428, 10.59059], [6.981466, 1.319655, 10.612756], [6.388232, 5.385018, 10.579753], [2.928593, 0.742737, 10.598325], [7.256771, -0.673067, 8.524879], [6.693904, 3.316142, 8.574313], [6.115046, 7.423682, 8.542909], [8.443476, 5.721551, 8.590583], [4.988054, 1.01157, 8.525154], [6.435346, 5.301709, 6.585041], [2.926614, 0.829911, 6.585164], [5.149208, -1.033195, 6.41973], [10.475044, 5.982263, 6.56931], [7.105642, 1.359788, 6.385037], [12.24793, 6.203936, 16.59002]]}, "relaxed_by_dft_angstrom": {"symbols": ["Ag", "Ag", "Ag", "Ag", "Ag", "Ag", "Ag", "Ag", "Ag", "Ag", "Ag", "Ag", "Ag", "Ag", "Ag", "Ag", "Ag", "Ag", "Ag", "Ag", "Ag", "Ag", "Ag", "Ag", "Ag", "Ag", "Ag", "Ag", "Ag", "Ag", "Ag", "Ag", "Ag", "Ag", "Ag", "Ag", "Ag", "Ag", "Ag", "Ag", "Ag", "Ag", "Ag", "Ag", "Ag", "Ag", "Ag", "Ag", "Ag", "Ag", "Ag", "Ag", "Ag", "Ag", "Ag", "Ag", "Ag", "Ag", "Ag", "Ag", "Ag", "Ag", "Ag", "Ag", "Ag", "Ag", "Ag", "Ag", "Ag", "Ag", "Ag", "Ag", "Ag", "Ag", "Ag", "Ag", "Ag", "Ag", "Ag", "Ag", "Ag", "Ag", "Ag", "Ag", "Ag", "Ag", "Ag", "Ag", "Ag", "Ag", "Ag", "Ag", "Ag", "Ag", "Ag", "Ag", "Ag", "Ag", "Ag", "Ag", "Cr"], "cell": [[8.707596, -2.902532, 0.0], [2.902532, 8.707596, 0.0], [2.322026, 1.161013, 21.199068]], "positions": [[11.001428, 3.789656, 16.832693], [5.518891, 4.218718, 17.202518], [5.278509, 7.016241, 17.086652], [3.030527, 1.174216, 17.324707], [11.474722, 1.009201, 17.129874], [12.81387, 5.603213, 19.239486], [6.880479, 5.648902, 19.308546], [9.859866, 2.744946, 19.186508], [4.140054, 2.748919, 19.306776], [3.981787, 5.637436, 19.195937], [0.226477, 0.190402, 0.063098], [8.953792, 0.126473, 0.026633], [8.958673, 3.058224, 0.029958], [5.508519, 4.190388, 21.290768], [3.133234, 5.91167, 0.129723], [1.714824, 1.592103, 2.109731], [10.43193, 1.554495, 2.084141], [10.408229, 4.530029, 2.130977], [4.631488, 4.441166, 2.130056], [7.502904, 1.596304, 2.051368], [3.079643, 2.970696, 4.270674], [3.170749, 5.947044, 4.071973], [11.964193, 5.992191, 4.234457], [8.901202, 0.181096, 4.066919], [9.031333, 2.959949, 4.073428], [4.044191, 7.119884, 14.616206], [9.43604, -0.362404, 14.694959], [8.727845, 3.600406, 14.598996], [11.038156, 1.954911, 14.602456], [4.584363, 3.021466, 14.83578], [9.021094, 1.602936, 12.579621], [2.660457, 2.777312, 12.629247], [10.750615, 3.958762, 12.585043], [4.40866, 5.07313, 12.679409], [12.484681, 6.278415, 12.643948], [11.069248, 1.91318, 10.595885], [4.672855, 3.070856, 10.578805], [4.094921, 7.121962, 10.61186], [9.307823, -0.424303, 10.582761], [8.719896, 3.654371, 10.579034], [4.352873, 5.126938, 8.509138], [0.897486, 0.413159, 8.582314], [9.02389, 1.616745, 8.550874], [2.645192, 2.807876, 8.586738], [10.797628, 3.922149, 8.535263], [9.343132, -0.499167, 6.602009], [8.739288, 3.738702, 6.604996], [2.250031, 4.781401, 6.40994], [4.662659, 3.071084, 6.559115], [4.19184, 7.15641, 6.372682], [5.711873, 1.424235, 17.072402], [10.369079, 8.041829, 16.569918], [8.779907, 1.723283, 16.805774], [8.278329, 4.458293, 17.151159], [7.967074, 7.191988, 17.293059], [7.03173, 2.751471, 19.18502], [9.738009, -0.247768, 18.961964], [6.9649, 8.54513, 19.458404], [9.991178, 5.735384, 18.96982], [6.902756, -0.119171, 19.233195], [6.105837, 3.039396, 0.020835], [6.123174, 5.87969, 0.082538], [3.239861, 0.161593, 0.126136], [11.309851, 7.093168, 21.195555], [6.115221, 0.109342, 0.020001], [7.543069, 4.476959, 2.119241], [7.58359, 7.355868, 2.070405], [4.647318, 1.623805, 2.143821], [7.518402, -1.350078, 2.13485], [4.595129, 7.411561, 2.041241], [8.885599, 5.869679, 4.2861], [6.0732, 0.141735, 4.094558], [6.164598, 3.097449, 4.241518], [6.005239, 5.996573, 4.043612], [3.227445, 0.063859, 4.042103], [6.995063, 1.362802, 14.599974], [6.475128, 5.437122, 14.85224], [2.894386, 0.670787, 14.662449], [8.147363, 7.786866, 14.638188], [10.328388, 5.904557, 14.696547], [6.114672, 7.395777, 12.639276], [8.394403, 5.680036, 12.623635], [4.940559, 1.064847, 12.636491], [7.290195, -0.722144, 12.64696], [6.659752, 3.385647, 12.660831], [5.241706, -0.981706, 10.605418], [10.465278, 5.981943, 10.587076], [6.982179, 1.320216, 10.607312], [6.387192, 5.384663, 10.573289], [2.929993, 0.741297, 10.594039], [7.255417, -0.675025, 8.521274], [6.696565, 3.315202, 8.569453], [6.114933, 7.421623, 8.539122], [8.441433, 5.722375, 8.587801], [4.986542, 1.01356, 8.522639], [6.436164, 5.301569, 6.581679], [2.925273, 0.826038, 6.583862], [5.152187, -1.029087, 6.415596], [10.477681, 5.979836, 6.568977], [7.105275, 1.357268, 6.379412], [12.234465, 6.220124, 16.618105]]}}], "run_times": ["r²SCAN equation of state in the DFT code (1 atoms): 14 s on 16 vCPUs (Intel Xeon).", "vibrations with the learned potential PET-OMat (108 atoms): 63 s on 16 vCPUs (Intel Xeon).", "search for sites, and vibrations, with the learned potential PET-OMat, 4 runs (88 to 108 atoms): 124 to 290 s each on 16 vCPUs (AMD EPYC).", "r²SCAN relaxation, 4 runs (88 to 108 atoms): 119 to 204 s each on 16 vCPUs (AMD EPYC, Intel Xeon).", "r²SCAN relaxation, 12 runs (88 to 108 atoms): 202 to 1,505 s each on 60 vCPUs (AMD EPYC).", "search for the boundary's structure with the learned potential PET-OMat, 3 runs (88 to 100 atoms): 48 to 56 s each on 16 vCPUs (Intel Xeon)."]}